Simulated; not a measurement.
{"material": "VB on β-Ga₂O₃(001)", "family": "contacts to zinc oxide and gallium oxide", "design": {"semiconductor": "beta-Ga2O3", "face": "(001)", "contact": "VB"}, "name": "VB on β-Ga₂O₃(001)", "semiconductor": "beta-Ga2O3", "semiconductor_face": "(001)", "contact": "VB", "contact_structure": "relaxed from COD 2107291", "contact_space_group": "Cmcm", "spin": "none, so any magnetic order is left out", "terminating_element": null, "segregated_element": null, "method": "Periodic cells of alternating semiconductor and contact, each with two interfaces and its own orientation of the contact, which takes the strain. The learned potential PET-MAD chose each cell's endings and arrangement. The DFT code then relaxed all but the semiconductor's middle in r²SCAN (PAW, 480 eV). A barrier joins r²SCAN's Fermi level to the bulk's HSE06 band edges through the electrostatic potential in that middle. It and the interface energy are means of the cell's two interfaces. The interface energy is against the bulk semiconductor and the strained contact, whose strain energy is the learned potential's, at the chemical potentials given, which are in the middle of any range that is left free, and against the pure element for any added atoms. That with no reservoir has each cell at the potentials that favour it least, of those that the two crystals allow. A relaxation has settled once its forces are under 0.12 eV/Å and the next step promises under 0.03 eV, or once they are under 0.35 eV/Å and two steps have gained under 0.03 eV.", "check_against_measurements": {"summary": "This method failed its comparison with measurements on such contacts. Against published electron barriers of 28 contacts on ZnO and β-Ga₂O₃, it was 0.57 eV off (root mean square), and 0.28 eV too low on average. The difference between two contacts was 0.75 eV off, which is worse than the 0.25 eV of predicting none, as it makes barriers vary with the metal far more than measured ones do. Compounds and interface energies are unchecked. That comparison came before the search was made to favour stoichiometric faces, and a rerun of most of its cases was still worse than predicting none. The calculated gaps of ZnO and β-Ga₂O₃ are only 2.50 and 4.19 eV, against a measured 3.35 (as quoted in Allen's thesis, University of Canterbury, 2008) and 4.88 (as quoted by Mock et al., Physical Review B 96, 245205, 2017), so hole barriers are probably too low. So these values are this method's, and aren't known to be a real contact's.", "properties": {}}, "notes": ["every interface is clean and at 0 K; the search lets the outer 3 to 4 Å of each crystal mix, which for a reactive metal can take up most or all of the contact, as that may be only 11 Å thick", "the search is short and can miss the lowest arrangement, and the barriers have no image lowering or band bending", "the k-mesh is shifted to leave out the zone's centre, so states at a band's very edge aren't sampled; a negative barrier means that the Fermi level lies in the band, and its size is rough", "in choosing the cells, any more or less O than a stoichiometric face has was priced at whichever end of the semiconductor's range of chemical potentials favours it least"], "caution": "Some of these results are doubtful; see the notes after them.", "electron_barrier_eV": 0.11, "hole_barrier_eV": 4.08, "hse06_band_gap_eV": 4.19, "interface_energy_J_per_m2": 2.48, "interface_energy_with_no_reservoir_J_per_m2": 2.53, "values_are": "means over the cells", "cells_without_a_result": 0, "barrier_standard_error_eV": 0.14, "barrier_standard_error_is": "from the 0.27 eV by which such a contact's cells usually scatter", "chemical_potentials_against_the_elements_eV": {"Ga": -2.61, "O": -1.74, "V": -0.92, "B": -0.92}, "cells": [{"contact_face": "(130)", "contact_strains_percent": [2.7, 1.2], "area_angstrom2": 74.5, "formula": "B54Ga64O96V56", "electron_barrier_eV": -0.08, "hole_barrier_eV": 4.26, "interface_energy_J_per_m2": 2.36, "k_mesh": [4, 2, 1], "largest_force_eV_per_angstrom": 0.043, "relaxation_settled": true, "thickest_mixed_layer_angstrom": 0.0, "contact_atoms": 110, "contact_atoms_over_3.6_angstrom_from_the_semiconductors": 68, "structure_from_the_learned_potential": {"lattice_angstrom": [[-6.077, 0.0, 0.0], [0.0, -12.256, 0.0], [1.466, 1.761, 36.697]], "species": ["B", "B", "B", "B", "V", "V", "V", "V", "V", "V", "V", "V", "B", "B", "B", "B", "B", "B", "B", "B", "V", "V", "V", "V", "V", "V", "B", "V", "V", "B", "B", "O", "O", "O", "O", "Ga", "Ga", "O", "Ga", "Ga", "O", "O", "O", "Ga", "Ga", "Ga", "Ga", "O", "O", "O", "O", "O", "O", "O", "O", "Ga", "Ga", "Ga", "Ga", "O", "O", "O", "O", "Ga", "Ga", "Ga", "Ga", "O", "O", "O", "O", "O", "O", "O", "O", "Ga", "Ga", "Ga", "Ga", "O", "O", "O", "O", "Ga", "Ga", "Ga", "Ga", "O", "O", "O", "O", "O", "O", "O", "O", "Ga", "Ga", "Ga", "Ga", "O", "O", "O", "O", "Ga", "Ga", "Ga", "Ga", "O", "O", "O", "O", "O", "O", "O", "O", "Ga", "Ga", "Ga", "Ga", "O", "O", "O", "O", "Ga", "Ga", "Ga", "Ga", "O", "O", "O", "O", "O", "O", "O", "O", "Ga", "Ga", "Ga", "Ga", "O", "O", "O", "O", "Ga", "Ga", "Ga", "Ga", "O", "O", "O", "O", "O", "O", "O", "O", "Ga", "Ga", "Ga", "Ga", "O", "O", "O", "O", "Ga", "Ga", "Ga", "Ga", "O", "O", "O", "O", "O", "O", "O", "O", "Ga", "Ga", "Ga", "Ga", "O", "O", "O", "O", "Ga", "Ga", "Ga", "Ga", "O", "O", "O", "O", "B", "B", "V", "V", "B", "V", "V", "V", "V", "V", "V", "B", "B", "B", "B", "B", "B", "B", "B", "V", "V", "V", "V", "V", "V", "V", "V", "B", "B", "B", "B", "B", "B", "B", "B", "V", "V", "V", "V", "V", "V", "V", "V", "B", "B", "B", "B", "B", "B", "B", "B", "V", "V", "V", "V", "V", "V", "V", "V", "B", "B", "B", "B", "B", "B", "B", "B", "V", "V", "V", "V", "V", "V", "V", "V", "B", "B", "B", "B"], "cartesian_positions_angstrom": [[-1.496, -7.201, -14.755], [-4.54, -7.201, -14.755], [-1.5, -1.058, -14.72], [-4.537, -1.058, -14.72], [-1.495, -4.934, -14.497], [-4.542, -4.933, -14.497], [-1.498, -11.063, -14.439], [-4.538, -11.062, -14.438], [-3.018, -8.798, -14.304], [-6.057, -2.65, -14.292], [-3.019, -2.649, -14.291], [-6.055, -8.802, -14.174], [-3.019, -6.518, -14.014], [-6.056, -0.383, -13.944], [-6.056, -6.555, -13.96], [-3.018, -0.383, -13.936], [-4.541, -3.355, -12.796], [-1.501, -3.355, -12.796], [-1.541, -9.507, -12.79], [-4.494, -9.506, -12.788], [-1.549, -7.232, -12.548], [-4.488, -7.234, -12.546], [-1.487, -1.093, -12.497], [-4.545, -1.093, -12.497], [-3.019, -4.961, -12.342], [-6.057, -4.969, -12.334], [-3.017, -8.768, -12.193], [-6.054, -11.058, -12.184], [-3.017, -11.034, -12.16], [-3.022, -2.751, -12.144], [-6.06, -2.755, -12.143], [-4.53, -5.8, -11.19], [-1.51, -5.801, -11.19], [-1.491, -12.06, -10.987], [-4.534, -12.062, -10.985], [-4.561, -8.762, -10.439], [-1.486, -8.765, -10.44], [-6.062, -9.967, -10.164], [-3.028, -2.759, -10.134], [-6.066, -2.763, -10.131], [-3.025, -9.97, -10.058], [-1.51, -3.708, -9.547], [-4.546, -3.706, -9.546], [-0.008, -11.762, -9.453], [-3.047, -11.762, -9.427], [-4.55, -5.593, -9.324], [-1.515, -5.594, -9.325], [-1.515, -7.545, -8.892], [-4.55, -7.544, -8.891], [-6.071, -1.371, -8.854], [-3.034, -1.369, -8.852], [-4.569, -11.61, -8.181], [-1.512, -11.61, -8.181], [-6.07, -5.508, -8.125], [-3.032, -5.509, -8.122], [-3.036, -7.485, -7.446], [-6.074, -7.481, -7.447], [-1.518, -1.264, -7.407], [-4.56, -1.264, -7.406], [-0.0, -9.38, -7.258], [-3.038, -9.38, -7.237], [-4.556, -3.149, -7.019], [-1.518, -3.148, -7.019], [-1.517, -10.302, -6.799], [-4.56, -10.302, -6.799], [-3.037, -4.138, -6.754], [-6.076, -4.138, -6.754], [-4.556, -7.118, -6.308], [-3.039, -0.868, -6.281], [-1.517, -7.118, -6.309], [-0.001, -0.871, -6.279], [-4.559, -10.767, -5.056], [-3.039, -4.694, -5.037], [-1.518, -10.767, -5.056], [-0.0, -4.694, -5.037], [-4.557, -7.505, -4.484], [-3.038, -1.377, -4.484], [-1.519, -7.505, -4.484], [0.0, -1.377, -4.484], [-4.557, -2.371, -4.196], [-3.038, -8.498, -4.196], [-1.519, -2.371, -4.196], [0.0, -8.498, -4.196], [-4.557, -4.28, -3.866], [-3.038, -10.408, -3.866], [-1.519, -4.28, -3.866], [0.0, -10.408, -3.866], [-4.557, -6.171, -3.178], [-3.038, -0.043, -3.178], [-1.519, -6.171, -3.178], [0.0, -0.043, -3.178], [-4.557, -10.242, -2.462], [-3.038, -4.115, -2.462], [-1.519, -10.242, -2.462], [0.0, -4.115, -2.462], [-4.557, -12.133, -1.775], [-3.038, -6.005, -1.775], [-1.519, -12.133, -1.775], [0.0, -6.005, -1.775], [-4.557, -1.787, -1.445], [-3.038, -7.915, -1.445], [-1.519, -1.787, -1.445], [0.0, -7.915, -1.445], [-4.557, -8.908, -1.156], [-3.038, -2.78, -1.156], [-1.519, -8.908, -1.156], [0.0, -2.78, -1.156], [-4.557, -5.652, -0.616], [-3.038, -11.78, -0.616], [-1.519, -5.652, -0.616], [0.0, -11.78, -0.616], [-4.557, -9.376, 0.616], [-3.038, -3.248, 0.616], [-1.519, -9.376, 0.616], [0.0, -3.248, 0.616], [-4.557, -6.119, 1.156], [-3.038, -12.247, 1.156], [-1.519, -6.119, 1.156], [0.0, -12.247, 1.156], [-4.557, -0.985, 1.445], [-3.038, -7.113, 1.445], [-1.519, -0.985, 1.445], [0.0, -7.113, 1.445], [-4.557, -2.894, 1.775], [-3.038, -9.022, 1.775], [-1.519, -2.894, 1.775], [0.0, -9.022, 1.775], [-4.557, -4.785, 2.462], [-3.038, -10.913, 2.462], [-1.519, -4.785, 2.462], [0.0, -10.913, 2.462], [-4.557, -8.857, 3.178], [-3.038, -2.729, 3.178], [-1.519, -8.857, 3.178], [0.0, -2.729, 3.178], [-4.557, -10.747, 3.866], [-3.038, -4.619, 3.866], [-1.519, -10.747, 3.866], [0.0, -4.619, 3.866], [-4.557, -0.401, 4.196], [-3.038, -6.529, 4.196], [-1.519, -0.401, 4.196], [0.0, -6.529, 4.196], [-4.557, -7.522, 4.484], [-3.038, -1.394, 4.484], [-1.519, -7.522, 4.484], [0.0, -1.394, 4.484], [-4.556, -4.26, 5.056], [-3.038, -10.335, 5.039], [-1.521, -4.26, 5.056], [-0.0, -10.335, 5.038], [-4.56, -7.91, 6.309], [-3.038, -1.898, 6.28], [-1.523, -7.91, 6.309], [0.001, -1.9, 6.282], [-0.001, -10.89, 6.755], [-3.039, -10.89, 6.756], [-1.52, -4.725, 6.798], [-4.554, -4.726, 6.798], [-4.558, -11.879, 7.02], [-1.519, -11.879, 7.02], [-6.076, -5.648, 7.233], [-3.038, -5.648, 7.256], [-1.521, -1.508, 7.407], [-4.555, -1.507, 7.408], [-3.043, -7.547, 7.447], [-0.004, -7.543, 7.447], [-0.009, -9.518, 8.12], [-3.047, -9.518, 8.123], [-1.524, -3.416, 8.177], [-4.543, -3.416, 8.178], [-0.004, -1.402, 8.853], [-3.043, -1.401, 8.857], [-4.569, -7.487, 8.892], [-1.528, -7.486, 8.894], [-4.57, -9.438, 9.324], [-1.528, -9.438, 9.324], [-6.065, -3.265, 9.425], [-3.028, -3.266, 9.45], [-1.526, -11.325, 9.545], [-4.567, -11.324, 9.545], [-0.016, -5.059, 10.048], [-3.055, -5.059, 10.162], [-3.046, -0.01, 10.134], [-0.008, -0.014, 10.136], [-1.552, -6.26, 10.43], [-4.553, -6.266, 10.437], [-4.593, -2.966, 10.986], [-1.557, -2.966, 10.985], [-4.598, -9.225, 11.189], [-1.542, -9.225, 11.189], [-3.07, -0.012, 12.143], [-0.031, -0.016, 12.144], [-0.032, -3.986, 12.162], [-3.071, -3.963, 12.183], [-0.034, -6.257, 12.191], [-3.069, -10.05, 12.335], [-0.031, -10.057, 12.342], [-4.579, -1.672, 12.494], [-1.561, -1.673, 12.494], [-1.501, -7.79, 12.546], [-4.64, -7.791, 12.547], [-4.635, -5.517, 12.788], [-1.508, -5.516, 12.792], [-1.551, -11.667, 12.8], [-4.588, -11.667, 12.8], [-0.032, -2.385, 13.935], [-3.071, -8.47, 13.96], [-3.07, -2.385, 13.943], [-0.032, -8.507, 14.015], [-3.072, -6.221, 14.172], [-0.031, -0.117, 14.29], [-3.07, -0.115, 14.293], [-0.034, -6.224, 14.304], [-4.588, -3.962, 14.437], [-1.552, -3.962, 14.438], [-4.584, -10.089, 14.5], [-1.555, -10.09, 14.5], [-4.591, -1.711, 14.718], [-1.551, -1.711, 14.718], [-1.556, -7.824, 14.755], [-4.588, -7.824, 14.755], [-3.071, -10.792, 16.005], [-3.071, -4.673, 15.951], [-0.032, -10.796, 16.004], [-0.033, -4.656, 15.971], [-3.071, -2.41, 16.217], [-3.071, -8.527, 16.243], [-0.033, -2.407, 16.218], [-0.033, -8.537, 16.256], [-4.586, -6.26, 16.472], [-4.589, -0.137, 16.48], [-1.555, -6.26, 16.471], [-1.551, -0.138, 16.48], [-4.59, -10.128, 16.757], [-4.588, -4.002, 16.714], [-1.553, -10.128, 16.757], [-1.556, -4.002, 16.714], [-3.071, -0.839, 17.966], [-3.071, -6.967, 17.968], [-0.033, -0.839, 17.967], [-0.033, -6.966, 17.97], [-3.072, -4.7, 18.22], [-3.071, -10.828, 18.253], [-0.033, -4.7, 18.221], [-0.033, -10.828, 18.253], [-4.589, -8.562, 18.477], [-4.59, -2.435, 18.445], [-1.552, -8.561, 18.476], [-1.551, -2.434, 18.445], [-4.591, -0.169, 18.73], [-4.591, -6.295, 18.728], [-1.553, -0.168, 18.73], [-1.553, -6.297, 18.726], [-3.072, -3.136, 19.94], [-3.074, -9.261, 19.982], [-0.032, -3.135, 19.94], [-0.03, -9.261, 19.982], [-3.076, -7.002, 20.224], [-3.072, -0.87, 20.216], [-0.03, -7.002, 20.225], [-0.033, -0.869, 20.216], [-4.589, -10.852, 20.48], [-4.59, -4.736, 20.455], [-1.551, -10.855, 20.478], [-1.552, -4.725, 20.441], [-4.592, -2.471, 20.692], [-4.591, -8.59, 20.744], [-1.553, -2.468, 20.692], [-1.553, -8.607, 20.725]]}, "structure_relaxed_in_r2scan": {"lattice_angstrom": [[-6.077, 0.0, 0.0], [0.0, -12.256, 0.0], [1.476, 1.77, 36.687]], "species": ["B", "B", "B", "B", "V", "V", "V", "V", "V", "V", "V", "V", "B", "B", "B", "B", "B", "B", "B", "B", "V", "V", "V", "V", "V", "V", "B", "V", "V", "B", "B", "O", "O", "O", "O", "Ga", "Ga", "O", "Ga", "Ga", "O", "O", "O", "Ga", "Ga", "Ga", "Ga", "O", "O", "O", "O", "O", "O", "O", "O", "Ga", "Ga", "Ga", "Ga", "O", "O", "O", "O", "Ga", "Ga", "Ga", "Ga", "O", "O", "O", "O", "O", "O", "O", "O", "Ga", "Ga", "Ga", "Ga", "O", "O", "O", "O", "Ga", "Ga", "Ga", "Ga", "O", "O", "O", "O", "O", "O", "O", "O", "Ga", "Ga", "Ga", "Ga", "O", "O", "O", "O", "Ga", "Ga", "Ga", "Ga", "O", "O", "O", "O", "O", "O", "O", "O", "Ga", "Ga", "Ga", "Ga", "O", "O", "O", "O", "Ga", "Ga", "Ga", "Ga", "O", "O", "O", "O", "O", "O", "O", "O", "Ga", "Ga", "Ga", "Ga", "O", "O", "O", "O", "Ga", "Ga", "Ga", "Ga", "O", "O", "O", "O", "O", "O", "O", "O", "Ga", "Ga", "Ga", "Ga", "O", "O", "O", "O", "Ga", "Ga", "Ga", "Ga", "O", "O", "O", "O", "O", "O", "O", "O", "Ga", "Ga", "Ga", "Ga", "O", "O", "O", "O", "Ga", "Ga", "Ga", "Ga", "O", "O", "O", "O", "B", "B", "V", "V", "B", "V", "V", "V", "V", "V", "V", "B", "B", "B", "B", "B", "B", "B", "B", "V", "V", "V", "V", "V", "V", "V", "V", "B", "B", "B", "B", "B", "B", "B", "B", "V", "V", "V", "V", "V", "V", "V", "V", "B", "B", "B", "B", "B", "B", "B", "B", "V", "V", "V", "V", "V", "V", "V", "V", "B", "B", "B", "B", "B", "B", "B", "B", "V", "V", "V", "V", "V", "V", "V", "V", "B", "B", "B", "B"], "cartesian_positions_angstrom": [[-1.505, -7.197, -14.743], [-4.544, -7.197, -14.743], [-1.506, -1.053, -14.729], [-4.543, -1.053, -14.73], [-1.501, -4.935, -14.487], [-4.547, -4.934, -14.488], [-1.504, -11.066, -14.448], [-4.545, -11.068, -14.448], [-3.025, -8.801, -14.318], [-6.063, -2.636, -14.296], [-3.024, -2.634, -14.293], [-6.063, -8.796, -14.184], [-3.024, -6.525, -13.999], [-6.062, -0.383, -13.963], [-6.062, -6.554, -13.95], [-3.025, -0.381, -13.954], [-4.543, -3.33, -12.805], [-1.507, -3.33, -12.804], [-1.544, -9.505, -12.816], [-4.505, -9.505, -12.816], [-1.544, -7.224, -12.527], [-4.505, -7.223, -12.529], [-1.497, -1.068, -12.527], [-4.552, -1.067, -12.527], [-3.025, -4.938, -12.342], [-6.064, -4.948, -12.335], [-3.024, -8.741, -12.222], [-6.064, -11.037, -12.223], [-3.025, -11.013, -12.174], [-3.025, -2.734, -12.117], [-6.063, -2.738, -12.118], [-4.524, -5.761, -11.158], [-1.525, -5.762, -11.157], [-1.51, -12.082, -10.944], [-4.543, -12.081, -10.945], [-4.608, -8.76, -10.47], [-1.451, -8.76, -10.467], [-6.067, -10.014, -10.153], [-3.031, -2.832, -10.117], [-6.069, -2.844, -10.119], [-3.029, -9.98, -10.074], [-1.513, -3.716, -9.435], [-4.548, -3.717, -9.436], [0.004, -11.808, -9.506], [-3.034, -11.78, -9.478], [-4.549, -5.607, -9.298], [-1.515, -5.606, -9.298], [-1.522, -7.537, -8.825], [-4.545, -7.536, -8.826], [-6.071, -1.394, -8.837], [-3.034, -1.385, -8.834], [-4.561, -11.623, -8.169], [-1.507, -11.623, -8.169], [-6.071, -5.512, -8.075], [-3.032, -5.51, -8.072], [-3.035, -7.485, -7.446], [-6.073, -7.478, -7.442], [-1.517, -1.257, -7.431], [-4.555, -1.257, -7.43], [0.002, -9.372, -7.177], [-3.036, -9.375, -7.156], [-4.555, -3.127, -6.931], [-1.517, -3.127, -6.931], [-1.515, -10.328, -6.812], [-4.557, -10.328, -6.813], [-3.036, -4.13, -6.762], [-6.074, -4.13, -6.762], [-4.556, -7.102, -6.273], [-3.036, -0.862, -6.26], [-1.516, -7.102, -6.274], [0.002, -0.866, -6.26], [-4.558, -10.755, -5.032], [-3.038, -4.668, -5.014], [-1.517, -10.755, -5.032], [0.0, -4.668, -5.014], [-4.557, -7.505, -4.484], [-3.038, -1.377, -4.484], [-1.519, -7.505, -4.484], [0.0, -1.377, -4.484], [-4.557, -2.371, -4.196], [-3.038, -8.498, -4.196], [-1.519, -2.371, -4.196], [0.0, -8.498, -4.196], [-4.557, -4.28, -3.866], [-3.038, -10.408, -3.866], [-1.519, -4.28, -3.866], [0.0, -10.408, -3.866], [-4.557, -6.171, -3.178], [-3.038, -0.043, -3.178], [-1.519, -6.171, -3.178], [0.0, -0.043, -3.178], [-4.557, -10.242, -2.462], [-3.038, -4.115, -2.462], [-1.519, -10.242, -2.462], [0.0, -4.115, -2.462], [-4.557, -12.133, -1.775], [-3.038, -6.005, -1.775], [-1.519, -12.133, -1.775], [0.0, -6.005, -1.775], [-4.557, -1.787, -1.445], [-3.038, -7.915, -1.445], [-1.519, -1.787, -1.445], [0.0, -7.915, -1.445], [-4.557, -8.908, -1.156], [-3.038, -2.78, -1.156], [-1.519, -8.908, -1.156], [0.0, -2.78, -1.156], [-4.557, -5.652, -0.616], [-3.038, -11.78, -0.616], [-1.519, -5.652, -0.616], [0.0, -11.78, -0.616], [-4.557, -9.376, 0.616], [-3.038, -3.248, 0.616], [-1.519, -9.376, 0.616], [0.0, -3.248, 0.616], [-4.557, -6.119, 1.156], [-3.038, -12.247, 1.156], [-1.519, -6.119, 1.156], [0.0, -12.247, 1.156], [-4.557, -0.985, 1.445], [-3.038, -7.113, 1.445], [-1.519, -0.985, 1.445], [0.0, -7.113, 1.445], [-4.557, -2.894, 1.775], [-3.038, -9.022, 1.775], [-1.519, -2.894, 1.775], [0.0, -9.022, 1.775], [-4.557, -4.785, 2.462], [-3.038, -10.913, 2.462], [-1.519, -4.785, 2.462], [0.0, -10.913, 2.462], [-4.557, -8.857, 3.178], [-3.038, -2.729, 3.178], [-1.519, -8.857, 3.178], [0.0, -2.729, 3.178], [-4.557, -10.747, 3.866], [-3.038, -4.619, 3.866], [-1.519, -10.747, 3.866], [0.0, -4.619, 3.866], [-4.557, -0.401, 4.196], [-3.038, -6.529, 4.196], [-1.519, -0.401, 4.196], [0.0, -6.529, 4.196], [-4.557, -7.522, 4.484], [-3.038, -1.394, 4.484], [-1.519, -7.522, 4.484], [0.0, -1.394, 4.484], [-4.557, -4.273, 5.032], [-3.039, -10.359, 5.014], [-1.521, -4.272, 5.032], [-0.001, -10.359, 5.013], [-4.562, -7.924, 6.274], [-3.041, -1.905, 6.261], [-1.524, -7.924, 6.274], [-0.003, -1.908, 6.26], [-0.004, -10.896, 6.762], [-3.042, -10.896, 6.763], [-1.525, -4.698, 6.813], [-4.56, -4.698, 6.813], [-4.561, -11.899, 6.932], [-1.523, -11.899, 6.931], [-6.081, -5.652, 7.156], [-3.043, -5.654, 7.177], [-1.524, -1.513, 7.432], [-4.562, -1.513, 7.431], [-3.045, -7.549, 7.442], [-0.006, -7.542, 7.446], [-0.011, -9.517, 8.073], [-3.049, -9.514, 8.076], [-1.534, -3.403, 8.17], [-4.557, -3.402, 8.17], [-0.008, -1.386, 8.834], [-3.048, -1.376, 8.838], [-4.573, -7.49, 8.825], [-1.521, -7.489, 8.826], [-4.571, -9.419, 9.299], [-1.529, -9.42, 9.298], [-6.083, -3.246, 9.479], [-3.044, -3.218, 9.507], [-1.531, -11.309, 9.437], [-4.574, -11.309, 9.436], [-0.017, -5.046, 10.075], [-3.056, -5.012, 10.153], [-3.052, 0.074, 10.12], [-0.014, 0.062, 10.118], [-1.594, -6.265, 10.466], [-4.514, -6.267, 10.472], [-4.583, -2.945, 10.946], [-1.539, -2.944, 10.946], [-4.604, -9.265, 11.159], [-1.527, -9.264, 11.158], [-3.064, -0.031, 12.119], [-0.026, -0.036, 12.119], [-0.026, -4.013, 12.176], [-3.064, -3.989, 12.225], [-0.028, -6.285, 12.223], [-3.064, -10.078, 12.336], [-0.026, -10.088, 12.343], [-4.576, -1.702, 12.528], [-1.554, -1.702, 12.529], [-1.508, -7.801, 12.529], [-4.624, -7.803, 12.531], [-4.623, -5.52, 12.817], [-1.508, -5.52, 12.818], [-1.544, -11.695, 12.806], [-4.584, -11.696, 12.807], [-0.027, -2.389, 13.956], [-3.066, -8.472, 13.952], [-3.066, -2.387, 13.965], [-0.028, -8.501, 14.001], [-3.065, -6.229, 14.186], [-0.027, -0.136, 14.295], [-3.065, -0.134, 14.298], [-0.027, -6.225, 14.32], [-4.584, -3.958, 14.45], [-1.547, -3.959, 14.45], [-4.582, -10.092, 14.49], [-1.551, -10.091, 14.489], [-4.585, -1.716, 14.732], [-1.546, -1.717, 14.731], [-1.547, -7.828, 14.745], [-4.585, -7.829, 14.745], [-3.066, -10.792, 15.997], [-3.066, -4.669, 15.961], [-0.028, -10.794, 15.996], [-0.028, -4.65, 15.978], [-3.066, -2.405, 16.226], [-3.068, -8.526, 16.235], [-0.028, -2.406, 16.23], [-0.027, -8.54, 16.251], [-4.583, -6.257, 16.466], [-4.585, -0.135, 16.477], [-1.55, -6.259, 16.469], [-1.548, -0.136, 16.474], [-4.585, -10.122, 16.751], [-4.581, -3.994, 16.723], [-1.548, -10.124, 16.751], [-1.552, -3.995, 16.724], [-3.067, -0.832, 17.968], [-3.067, -6.962, 17.969], [-0.028, -0.832, 17.97], [-0.029, -6.961, 17.968], [-3.067, -4.697, 18.221], [-3.068, -10.824, 18.246], [-0.028, -4.7, 18.218], [-0.027, -10.824, 18.244], [-4.586, -8.558, 18.468], [-4.584, -2.432, 18.444], [-1.548, -8.555, 18.471], [-1.549, -2.432, 18.445], [-4.586, -0.168, 18.721], [-4.586, -6.294, 18.72], [-1.548, -0.168, 18.72], [-1.548, -6.294, 18.722], [-3.068, -3.133, 19.938], [-3.072, -9.261, 19.967], [-0.028, -3.131, 19.939], [-0.024, -9.26, 19.966], [-3.069, -6.998, 20.224], [-3.068, -0.865, 20.212], [-0.026, -6.997, 20.22], [-0.028, -0.863, 20.215], [-4.586, -10.85, 20.463], [-4.585, -4.73, 20.454], [-1.548, -10.85, 20.459], [-1.549, -4.715, 20.438], [-4.586, -2.464, 20.692], [-4.586, -8.587, 20.728], [-1.548, -2.461, 20.694], [-1.548, -8.606, 20.711]]}}, {"contact_face": "(130)", "contact_strains_percent": [2.7, 1.2], "area_angstrom2": 74.5, "formula": "B56Ga64O96V56", "electron_barrier_eV": -0.03, "hole_barrier_eV": 4.21, "interface_energy_J_per_m2": 2.47, "k_mesh": [4, 2, 1], "largest_force_eV_per_angstrom": 0.055, "relaxation_settled": true, "thickest_mixed_layer_angstrom": 0.0, "contact_atoms": 112, "contact_atoms_over_3.6_angstrom_from_the_semiconductors": 64, "structure_from_the_learned_potential": {"lattice_angstrom": [[-6.077, 0.0, 0.0], [0.0, -12.256, 0.0], [1.523, -2.509, 36.917]], "species": ["B", "B", "B", "B", "V", "V", "V", "V", "V", "V", "V", "V", "B", "B", "B", "B", "B", "B", "B", "B", "V", "V", "V", "V", "V", "V", "V", "V", "B", "B", "B", "B", "O", "O", "O", "O", "Ga", "Ga", "Ga", "Ga", "O", "O", "O", "O", "Ga", "Ga", "Ga", "Ga", "O", "O", "O", "O", "O", "O", "O", "O", "Ga", "Ga", "Ga", "Ga", "O", "O", "O", "O", "Ga", "Ga", "Ga", "Ga", "O", "O", "O", "O", "O", "O", "O", "O", "Ga", "Ga", "Ga", "Ga", "O", "O", "O", "O", "Ga", "Ga", "Ga", "Ga", "O", "O", "O", "O", "O", "O", "O", "O", "Ga", "Ga", "Ga", "Ga", "O", "O", "O", "O", "Ga", "Ga", "Ga", "Ga", "O", "O", "O", "O", "O", "O", "O", "O", "Ga", "Ga", "Ga", "Ga", "O", "O", "O", "O", "Ga", "Ga", "Ga", "Ga", "O", "O", "O", "O", "O", "O", "O", "O", "Ga", "Ga", "Ga", "Ga", "O", "O", "O", "O", "Ga", "Ga", "Ga", "Ga", "O", "O", "O", "O", "O", "O", "O", "O", "Ga", "Ga", "Ga", "Ga", "O", "O", "O", "O", "Ga", "Ga", "Ga", "Ga", "O", "O", "O", "O", "O", "O", "O", "O", "Ga", "Ga", "Ga", "Ga", "O", "O", "O", "O", "Ga", "Ga", "Ga", "Ga", "O", "O", "O", "O", "B", "B", "B", "B", "V", "V", "V", "V", "V", "V", "V", "V", "B", "B", "B", "B", "B", "B", "B", "B", "V", "V", "V", "V", "V", "V", "V", "V", "B", "B", "B", "B", "B", "B", "B", "B", "V", "V", "V", "V", "V", "V", "V", "V", "B", "B", "B", "B", "B", "B", "B", "B", "V", "V", "V", "V", "V", "V", "V", "V", "B", "B", "B", "B", "B", "B", "B", "B", "V", "V", "V", "V", "V", "V", "V", "V", "B", "B", "B", "B"], "cartesian_positions_angstrom": [[-5.305, -4.395, -14.844], [-2.267, -4.395, -14.844], [-5.332, -10.523, -14.844], [-2.294, -10.523, -14.844], [-5.308, -0.528, -14.581], [-2.27, -0.528, -14.581], [-5.324, -6.655, -14.581], [-2.286, -6.655, -14.581], [-3.764, -2.797, -14.376], [-0.726, -2.797, -14.376], [-0.796, -8.925, -14.377], [-3.834, -8.925, -14.377], [-0.768, -11.194, -14.076], [-3.806, -11.194, -14.076], [-3.79, -5.066, -14.077], [-0.752, -5.066, -14.077], [-5.255, -2.108, -12.88], [-2.216, -2.108, -12.88], [-5.383, -8.235, -12.881], [-2.345, -8.235, -12.881], [-5.309, -4.379, -12.63], [-2.271, -4.379, -12.63], [-5.325, -10.507, -12.629], [-2.287, -10.507, -12.629], [-3.766, -0.507, -12.382], [-0.728, -0.507, -12.382], [-3.829, -6.634, -12.382], [-0.791, -6.634, -12.382], [-3.73, -2.694, -12.203], [-0.691, -2.694, -12.203], [-0.833, -8.82, -12.204], [-3.872, -8.82, -12.203], [-2.254, -11.967, -11.199], [-5.292, -11.967, -11.199], [-5.343, -5.839, -11.2], [-2.304, -5.839, -11.199], [-1.327, -8.89, -10.222], [-3.231, -2.763, -10.221], [-0.193, -2.762, -10.221], [-4.365, -8.891, -10.222], [-5.886, -9.856, -9.648], [-4.75, -3.729, -9.65], [-1.711, -3.729, -9.65], [-2.847, -9.857, -9.65], [-5.924, -11.725, -9.394], [-2.886, -11.726, -9.394], [-4.712, -5.598, -9.393], [-1.673, -5.598, -9.393], [-3.056, -1.378, -8.913], [-1.504, -7.506, -8.914], [-4.541, -7.506, -8.914], [-0.017, -1.377, -8.914], [-3.141, -5.503, -8.147], [-4.455, -11.632, -8.148], [-0.102, -5.502, -8.148], [-1.416, -11.631, -8.148], [-0.041, -7.424, -7.417], [-4.518, -1.297, -7.416], [-1.479, -1.297, -7.417], [-3.079, -7.425, -7.417], [-3.044, -9.307, -7.083], [-4.551, -3.178, -7.082], [-1.514, -3.178, -7.082], [-6.082, -9.306, -7.084], [-3.036, -4.155, -6.771], [0.002, -4.154, -6.771], [-4.56, -10.284, -6.772], [-1.522, -10.283, -6.772], [-4.594, -7.041, -6.299], [-3.002, -0.914, -6.299], [-1.556, -7.041, -6.299], [0.036, -0.912, -6.298], [-4.559, -10.802, -5.044], [-3.038, -4.675, -5.044], [-1.521, -10.802, -5.044], [0.0, -4.675, -5.044], [-4.557, -7.505, -4.484], [-3.038, -1.377, -4.484], [-1.519, -7.505, -4.484], [0.0, -1.377, -4.484], [-4.557, -2.371, -4.196], [-3.038, -8.498, -4.196], [-1.519, -2.371, -4.196], [0.0, -8.498, -4.196], [-4.557, -4.28, -3.866], [-3.038, -10.408, -3.866], [-1.519, -4.28, -3.866], [0.0, -10.408, -3.866], [-4.557, -6.171, -3.178], [-3.038, -0.043, -3.178], [-1.519, -6.171, -3.178], [0.0, -0.043, -3.178], [-4.557, -10.242, -2.462], [-3.038, -4.115, -2.462], [-1.519, -10.242, -2.462], [0.0, -4.115, -2.462], [-4.557, -12.133, -1.775], [-3.038, -6.005, -1.775], [-1.519, -12.133, -1.775], [0.0, -6.005, -1.775], [-4.557, -1.787, -1.445], [-3.038, -7.915, -1.445], [-1.519, -1.787, -1.445], [0.0, -7.915, -1.445], [-4.557, -8.908, -1.156], [-3.038, -2.78, -1.156], [-1.519, -8.908, -1.156], [0.0, -2.78, -1.156], [-4.557, -5.652, -0.616], [-3.038, -11.78, -0.616], [-1.519, -5.652, -0.616], [0.0, -11.78, -0.616], [-4.557, -9.376, 0.616], [-3.038, -3.248, 0.616], [-1.519, -9.376, 0.616], [0.0, -3.248, 0.616], [-4.557, -6.119, 1.156], [-3.038, -12.247, 1.156], [-1.519, -6.119, 1.156], [0.0, -12.247, 1.156], [-4.557, -0.985, 1.445], [-3.038, -7.113, 1.445], [-1.519, -0.985, 1.445], [0.0, -7.113, 1.445], [-4.557, -2.894, 1.775], [-3.038, -9.022, 1.775], [-1.519, -2.894, 1.775], [0.0, -9.022, 1.775], [-4.557, -4.785, 2.462], [-3.038, -10.913, 2.462], [-1.519, -4.785, 2.462], [0.0, -10.913, 2.462], [-4.557, -8.857, 3.178], [-3.038, -2.729, 3.178], [-1.519, -8.857, 3.178], [0.0, -2.729, 3.178], [-4.557, -10.747, 3.866], [-3.038, -4.619, 3.866], [-1.519, -10.747, 3.866], [0.0, -4.619, 3.866], [-4.557, -0.401, 4.196], [-3.038, -6.529, 4.196], [-1.519, -0.401, 4.196], [0.0, -6.529, 4.196], [-4.557, -7.522, 4.484], [-3.038, -1.394, 4.484], [-1.519, -7.522, 4.484], [0.0, -1.394, 4.484], [-4.558, -4.225, 5.045], [-3.037, -10.352, 5.045], [-1.52, -4.225, 5.045], [0.001, -10.352, 5.045], [-4.594, -7.986, 6.299], [-3.003, -1.857, 6.3], [-1.555, -7.985, 6.3], [0.035, -1.858, 6.299], [0.004, -10.873, 6.772], [-3.035, -10.872, 6.772], [-4.558, -4.744, 6.772], [-1.519, -4.744, 6.772], [-4.551, -11.85, 7.08], [-1.513, -11.85, 7.081], [-6.08, -5.722, 7.081], [-3.042, -5.722, 7.081], [-4.52, -1.475, 7.418], [-3.078, -7.602, 7.418], [-0.039, -7.602, 7.418], [-1.48, -1.475, 7.419], [-4.456, -3.396, 8.145], [-3.137, -9.524, 8.145], [-0.1, -9.524, 8.145], [-1.418, -3.396, 8.146], [-0.018, -1.395, 8.915], [-3.057, -1.394, 8.914], [-4.539, -7.522, 8.916], [-1.501, -7.523, 8.914], [-1.668, -9.432, 9.392], [-2.889, -3.303, 9.393], [-4.706, -9.431, 9.392], [-5.927, -3.303, 9.393], [-1.706, -11.302, 9.644], [-2.849, -5.172, 9.646], [-4.744, -11.301, 9.645], [-5.888, -5.173, 9.645], [-0.188, -0.008, 10.22], [-3.226, -0.009, 10.22], [-4.366, -6.136, 10.22], [-1.328, -6.137, 10.219], [-2.304, -9.195, 11.196], [-5.342, -9.195, 11.195], [-2.247, -3.066, 11.196], [-5.285, -3.066, 11.196], [-0.83, -6.223, 12.199], [-3.869, -6.223, 12.199], [-3.722, -0.095, 12.2], [-0.684, -0.095, 12.2], [-3.825, -8.407, 12.377], [-0.787, -8.407, 12.377], [-3.758, -2.278, 12.378], [-0.72, -2.278, 12.378], [-2.282, -4.532, 12.625], [-5.321, -4.532, 12.625], [-2.267, -10.66, 12.625], [-5.305, -10.66, 12.625], [-2.342, -6.805, 12.878], [-5.38, -6.805, 12.879], [-2.21, -0.677, 12.879], [-5.248, -0.677, 12.879], [-0.764, -3.841, 14.071], [-3.803, -3.841, 14.071], [-3.788, -9.969, 14.071], [-0.749, -9.969, 14.071], [-0.79, -6.112, 14.372], [-3.828, -6.112, 14.372], [-3.758, 0.016, 14.373], [-0.72, 0.016, 14.373], [-5.322, -8.381, 14.58], [-2.284, -8.381, 14.58], [-2.267, -2.253, 14.581], [-5.305, -2.253, 14.581], [-2.289, -4.513, 14.839], [-5.327, -4.513, 14.839], [-2.262, -10.64, 14.839], [-5.3, -10.64, 14.839], [-0.764, -7.674, 16.093], [-0.75, -1.546, 16.093], [-3.802, -7.674, 16.093], [-3.788, -1.546, 16.093], [-0.758, -3.806, 16.339], [-0.753, -9.934, 16.339], [-3.796, -3.806, 16.339], [-3.791, -9.934, 16.339], [-5.308, -12.205, 16.584], [-5.32, -6.077, 16.584], [-2.27, -12.205, 16.584], [-2.281, -6.077, 16.584], [-5.316, -8.34, 16.844], [-5.311, -2.212, 16.844], [-2.278, -8.34, 16.844], [-2.273, -2.212, 16.844], [-0.758, -5.373, 18.076], [-0.756, -11.5, 18.076], [-3.796, -5.373, 18.076], [-3.794, -11.5, 18.076], [-0.754, -1.511, 18.346], [-0.757, -7.639, 18.345], [-3.792, -1.511, 18.346], [-3.795, -7.639, 18.345], [-5.316, -9.905, 18.568], [-5.312, -3.778, 18.568], [-2.278, -9.905, 18.568], [-2.274, -3.778, 18.568], [-5.313, -6.044, 18.836], [-5.315, -12.171, 18.837], [-2.275, -6.044, 18.836], [-2.277, -12.171, 18.837], [-0.755, -3.077, 20.069], [-0.76, -9.204, 20.069], [-3.793, -3.077, 20.069], [-3.798, -9.204, 20.069], [-0.761, -11.467, 20.33], [-0.75, -5.339, 20.33], [-3.8, -11.467, 20.33], [-3.788, -5.339, 20.33], [-5.311, -7.61, 20.574], [-5.317, -1.483, 20.574], [-2.273, -7.61, 20.574], [-2.278, -1.483, 20.574], [-5.307, -3.743, 20.82], [-5.321, -9.87, 20.82], [-2.269, -3.743, 20.82], [-2.283, -9.87, 20.82]]}, "structure_relaxed_in_r2scan": {"lattice_angstrom": [[-6.077, 0.0, 0.0], [0.0, -12.256, 0.0], [1.523, -2.455, 36.904]], "species": ["B", "B", "B", "B", "V", "V", "V", "V", "V", "V", "V", "V", "B", "B", "B", "B", "B", "B", "B", "B", "V", "V", "V", "V", "V", "V", "V", "V", "B", "B", "B", "B", "O", "O", "O", "O", "Ga", "Ga", "Ga", "Ga", "O", "O", "O", "O", "Ga", "Ga", "Ga", "Ga", "O", "O", "O", "O", "O", "O", "O", "O", "Ga", "Ga", "Ga", "Ga", "O", "O", "O", "O", "Ga", "Ga", "Ga", "Ga", "O", "O", "O", "O", "O", "O", "O", "O", "Ga", "Ga", "Ga", "Ga", "O", "O", "O", "O", "Ga", "Ga", "Ga", "Ga", "O", "O", "O", "O", "O", "O", "O", "O", "Ga", "Ga", "Ga", "Ga", "O", "O", "O", "O", "Ga", "Ga", "Ga", "Ga", "O", "O", "O", "O", "O", "O", "O", "O", "Ga", "Ga", "Ga", "Ga", "O", "O", "O", "O", "Ga", "Ga", "Ga", "Ga", "O", "O", "O", "O", "O", "O", "O", "O", "Ga", "Ga", "Ga", "Ga", "O", "O", "O", "O", "Ga", "Ga", "Ga", "Ga", "O", "O", "O", "O", "O", "O", "O", "O", "Ga", "Ga", "Ga", "Ga", "O", "O", "O", "O", "Ga", "Ga", "Ga", "Ga", "O", "O", "O", "O", "O", "O", "O", "O", "Ga", "Ga", "Ga", "Ga", "O", "O", "O", "O", "Ga", "Ga", "Ga", "Ga", "O", "O", "O", "O", "B", "B", "B", "B", "V", "V", "V", "V", "V", "V", "V", "V", "B", "B", "B", "B", "B", "B", "B", "B", "V", "V", "V", "V", "V", "V", "V", "V", "B", "B", "B", "B", "B", "B", "B", "B", "V", "V", "V", "V", "V", "V", "V", "V", "B", "B", "B", "B", "B", "B", "B", "B", "V", "V", "V", "V", "V", "V", "V", "V", "B", "B", "B", "B", "B", "B", "B", "B", "V", "V", "V", "V", "V", "V", "V", "V", "B", "B", "B", "B"], "cartesian_positions_angstrom": [[-5.304, -4.448, -14.846], [-2.265, -4.448, -14.846], [-5.332, -10.576, -14.846], [-2.294, -10.576, -14.846], [-5.314, -0.568, -14.572], [-2.275, -0.568, -14.572], [-5.322, -6.695, -14.572], [-2.284, -6.695, -14.572], [-3.768, -2.855, -14.403], [-0.73, -2.855, -14.403], [-0.79, -8.983, -14.403], [-3.829, -8.983, -14.403], [-0.771, -11.242, -14.082], [-3.809, -11.242, -14.082], [-3.788, -5.114, -14.082], [-0.75, -5.114, -14.082], [-5.261, -2.176, -12.9], [-2.223, -2.176, -12.9], [-5.375, -8.304, -12.9], [-2.336, -8.304, -12.9], [-5.305, -4.435, -12.654], [-2.266, -4.435, -12.654], [-5.331, -10.563, -12.654], [-2.293, -10.563, -12.654], [-3.774, -0.584, -12.38], [-0.736, -0.584, -12.38], [-3.823, -6.712, -12.38], [-0.784, -6.712, -12.38], [-3.738, -2.76, -12.201], [-0.7, -2.76, -12.201], [-0.821, -8.888, -12.201], [-3.859, -8.888, -12.201], [-2.289, -11.994, -11.187], [-5.327, -11.994, -11.187], [-5.308, -5.866, -11.187], [-2.27, -5.866, -11.187], [-1.287, -8.865, -10.216], [-3.271, -2.738, -10.216], [-0.233, -2.737, -10.216], [-4.326, -8.865, -10.216], [-5.849, -9.827, -9.596], [-4.786, -3.7, -9.596], [-1.747, -3.699, -9.596], [-2.811, -9.828, -9.597], [-5.903, -11.696, -9.393], [-2.865, -11.696, -9.393], [-4.732, -5.568, -9.393], [-1.694, -5.568, -9.393], [-3.028, -1.352, -8.851], [-1.53, -7.48, -8.851], [-4.568, -7.48, -8.851], [0.009, -1.351, -8.851], [-3.153, -5.478, -8.122], [-4.444, -11.605, -8.122], [-0.115, -5.477, -8.122], [-1.405, -11.606, -8.122], [-0.043, -7.401, -7.429], [-4.514, -1.273, -7.429], [-1.476, -1.273, -7.428], [-3.082, -7.401, -7.429], [-3.053, -9.277, -7.01], [-4.543, -3.149, -7.01], [-1.505, -3.149, -7.01], [-6.091, -9.277, -7.01], [-3.027, -4.139, -6.781], [0.011, -4.139, -6.781], [-4.569, -10.267, -6.781], [-1.531, -10.267, -6.781], [-4.596, -7.021, -6.265], [-3.001, -0.893, -6.265], [-1.557, -7.021, -6.265], [0.038, -0.893, -6.265], [-4.56, -10.774, -5.023], [-3.036, -4.646, -5.023], [-1.522, -10.774, -5.023], [0.002, -4.646, -5.023], [-4.557, -7.505, -4.484], [-3.038, -1.377, -4.484], [-1.519, -7.505, -4.484], [0.0, -1.377, -4.484], [-4.557, -2.371, -4.196], [-3.038, -8.498, -4.196], [-1.519, -2.371, -4.196], [0.0, -8.498, -4.196], [-4.557, -4.28, -3.866], [-3.038, -10.408, -3.866], [-1.519, -4.28, -3.866], [0.0, -10.408, -3.866], [-4.557, -6.171, -3.178], [-3.038, -0.043, -3.178], [-1.519, -6.171, -3.178], [0.0, -0.043, -3.178], [-4.557, -10.242, -2.462], [-3.038, -4.115, -2.462], [-1.519, -10.242, -2.462], [0.0, -4.115, -2.462], [-4.557, -12.133, -1.775], [-3.038, -6.005, -1.775], [-1.519, -12.133, -1.775], [0.0, -6.005, -1.775], [-4.557, -1.787, -1.445], [-3.038, -7.915, -1.445], [-1.519, -1.787, -1.445], [0.0, -7.915, -1.445], [-4.557, -8.908, -1.156], [-3.038, -2.78, -1.156], [-1.519, -8.908, -1.156], [0.0, -2.78, -1.156], [-4.557, -5.652, -0.616], [-3.038, -11.78, -0.616], [-1.519, -5.652, -0.616], [0.0, -11.78, -0.616], [-4.557, -9.376, 0.616], [-3.038, -3.248, 0.616], [-1.519, -9.376, 0.616], [0.0, -3.248, 0.616], [-4.557, -6.119, 1.156], [-3.038, -12.247, 1.156], [-1.519, -6.119, 1.156], [0.0, -12.247, 1.156], [-4.557, -0.985, 1.445], [-3.038, -7.113, 1.445], [-1.519, -0.985, 1.445], [0.0, -7.113, 1.445], [-4.557, -2.894, 1.775], [-3.038, -9.022, 1.775], [-1.519, -2.894, 1.775], [0.0, -9.022, 1.775], [-4.557, -4.785, 2.462], [-3.038, -10.913, 2.462], [-1.519, -4.785, 2.462], [0.0, -10.913, 2.462], [-4.557, -8.857, 3.178], [-3.038, -2.729, 3.178], [-1.519, -8.857, 3.178], [0.0, -2.729, 3.178], [-4.557, -10.747, 3.866], [-3.038, -4.619, 3.866], [-1.519, -10.747, 3.866], [0.0, -4.619, 3.866], [-4.557, -0.401, 4.196], [-3.038, -6.529, 4.196], [-1.519, -0.401, 4.196], [0.0, -6.529, 4.196], [-4.557, -7.522, 4.484], [-3.038, -1.394, 4.484], [-1.519, -7.522, 4.484], [0.0, -1.394, 4.484], [-4.56, -4.254, 5.022], [-3.036, -10.382, 5.023], [-1.522, -4.254, 5.022], [0.003, -10.382, 5.022], [-4.595, -8.01, 6.264], [-3.0, -1.882, 6.264], [-1.556, -8.01, 6.264], [0.038, -1.882, 6.264], [0.012, -10.893, 6.78], [-3.026, -10.893, 6.78], [-4.568, -4.765, 6.78], [-1.53, -4.765, 6.78], [-4.543, -11.883, 7.01], [-1.505, -11.883, 7.01], [-6.09, -5.755, 7.009], [-3.052, -5.755, 7.009], [-4.514, -1.503, 7.429], [-3.08, -7.631, 7.428], [-0.042, -7.631, 7.429], [-1.475, -1.503, 7.429], [-4.442, -3.428, 8.121], [-3.151, -9.555, 8.122], [-0.113, -9.556, 8.122], [-1.404, -3.428, 8.122], [0.012, -1.426, 8.852], [-3.026, -1.427, 8.852], [-4.566, -7.555, 8.852], [-1.53, -7.554, 8.852], [-1.692, -9.466, 9.392], [-2.863, -3.338, 9.393], [-4.73, -9.466, 9.393], [-5.901, -3.338, 9.393], [-1.743, -11.336, 9.595], [-2.81, -5.208, 9.595], [-4.782, -11.336, 9.595], [-5.849, -5.208, 9.596], [-0.229, -0.041, 10.216], [-3.267, -0.041, 10.216], [-4.325, -6.169, 10.216], [-1.287, -6.168, 10.216], [-2.267, -9.178, 11.188], [-5.305, -9.178, 11.188], [-2.285, -3.05, 11.188], [-5.323, -3.05, 11.188], [-0.818, -6.161, 12.201], [-3.856, -6.161, 12.201], [-3.734, -0.033, 12.201], [-0.696, -0.033, 12.201], [-3.819, -8.337, 12.382], [-0.78, -8.337, 12.382], [-3.771, -2.209, 12.382], [-0.733, -2.209, 12.382], [-2.289, -4.484, 12.655], [-5.327, -4.484, 12.655], [-2.262, -10.612, 12.655], [-5.301, -10.612, 12.655], [-2.333, -6.745, 12.9], [-5.371, -6.745, 12.9], [-2.219, -0.617, 12.9], [-5.257, -0.617, 12.9], [-0.767, -3.808, 14.083], [-3.805, -3.808, 14.083], [-3.784, -9.936, 14.083], [-0.746, -9.936, 14.083], [-0.787, -6.067, 14.404], [-3.825, -6.067, 14.404], [-3.765, 0.06, 14.404], [-0.726, 0.06, 14.404], [-5.318, -8.355, 14.573], [-2.28, -8.355, 14.573], [-2.271, -2.227, 14.573], [-5.31, -2.227, 14.573], [-2.29, -4.474, 14.847], [-5.328, -4.474, 14.847], [-2.262, -10.602, 14.847], [-5.3, -10.602, 14.847], [-0.76, -7.652, 16.094], [-0.753, -1.525, 16.094], [-3.798, -7.652, 16.094], [-3.791, -1.525, 16.094], [-0.762, -3.779, 16.345], [-0.751, -9.907, 16.345], [-3.8, -3.779, 16.345], [-3.79, -9.907, 16.345], [-5.31, -12.183, 16.574], [-5.318, -6.056, 16.574], [-2.272, -12.183, 16.574], [-2.279, -6.056, 16.574], [-5.314, -8.321, 16.844], [-5.313, -2.194, 16.844], [-2.276, -8.321, 16.844], [-2.275, -2.194, 16.844], [-0.757, -5.357, 18.078], [-0.756, -11.485, 18.078], [-3.796, -5.357, 18.078], [-3.794, -11.485, 18.078], [-0.756, -1.494, 18.345], [-0.757, -7.622, 18.345], [-3.794, -1.494, 18.345], [-3.796, -7.622, 18.345], [-5.315, -9.887, 18.56], [-5.313, -3.759, 18.56], [-2.276, -9.887, 18.56], [-2.275, -3.759, 18.56], [-5.313, -6.025, 18.827], [-5.315, -12.153, 18.827], [-2.275, -6.025, 18.827], [-2.276, -12.153, 18.827], [-0.756, -3.059, 20.061], [-0.757, -9.187, 20.061], [-3.794, -3.059, 20.061], [-3.795, -9.187, 20.061], [-0.76, -11.452, 20.331], [-0.753, -5.325, 20.331], [-3.798, -11.452, 20.331], [-3.791, -5.325, 20.331], [-5.309, -7.601, 20.56], [-5.319, -1.473, 20.56], [-2.27, -7.601, 20.56], [-2.281, -1.473, 20.56], [-5.31, -3.728, 20.811], [-5.318, -9.855, 20.811], [-2.272, -3.728, 20.811], [-2.279, -9.855, 20.811]]}}, {"contact_face": "(010)", "contact_strains_percent": [2.7, 1.1], "area_angstrom2": 74.5, "formula": "B64Ga64O96V64", "electron_barrier_eV": 0.32, "hole_barrier_eV": 3.87, "interface_energy_J_per_m2": 2.61, "k_mesh": [4, 2, 1], "largest_force_eV_per_angstrom": 0.105, "relaxation_settled": true, "thickest_mixed_layer_angstrom": 0.0, "contact_atoms": 128, "contact_atoms_over_3.6_angstrom_from_the_semiconductors": 88, "structure_from_the_learned_potential": {"lattice_angstrom": [[-6.077, 0.0, 0.0], [0.0, -12.256, 0.0], [1.514, -4.721, 38.716]], "species": ["V", "V", "V", "V", "V", "V", "V", "V", "B", "B", "B", "B", "B", "B", "B", "B", "B", "B", "B", "B", "B", "B", "B", "B", "V", "V", "V", "V", "V", "V", "V", "V", "O", "O", "O", "O", "Ga", "Ga", "Ga", "Ga", "O", "O", "O", "O", "Ga", "Ga", "Ga", "Ga", "O", "O", "O", "O", "O", "O", "O", "O", "Ga", "Ga", "Ga", "Ga", "O", "O", "O", "O", "Ga", "Ga", "Ga", "Ga", "O", "O", "O", "O", "O", "O", "O", "O", "Ga", "Ga", "Ga", "Ga", "O", "O", "O", "O", "Ga", "Ga", "Ga", "Ga", "O", "O", "O", "O", "O", "O", "O", "O", "Ga", "Ga", "Ga", "Ga", "O", "O", "O", "O", "Ga", "Ga", "Ga", "Ga", "O", "O", "O", "O", "O", "O", "O", "O", "Ga", "Ga", "Ga", "Ga", "O", "O", "O", "O", "Ga", "Ga", "Ga", "Ga", "O", "O", "O", "O", "O", "O", "O", "O", "Ga", "Ga", "Ga", "Ga", "O", "O", "O", "O", "Ga", "Ga", "Ga", "Ga", "O", "O", "O", "O", "O", "O", "O", "O", "Ga", "Ga", "Ga", "Ga", "O", "O", "O", "O", "Ga", "Ga", "Ga", "Ga", "O", "O", "O", "O", "O", "O", "O", "O", "Ga", "Ga", "Ga", "Ga", "O", "O", "O", "O", "Ga", "Ga", "Ga", "Ga", "O", "O", "O", "O", "V", "V", "V", "V", "V", "V", "V", "V", "B", "B", "B", "B", "B", "B", "B", "B", "B", "B", "B", "B", "B", "B", "B", "B", "V", "V", "V", "V", "V", "V", "V", "V", "V", "V", "V", "V", "V", "V", "V", "V", "B", "B", "B", "B", "B", "B", "B", "B", "B", "B", "B", "B", "B", "B", "B", "B", "V", "V", "V", "V", "V", "V", "V", "V", "V", "V", "V", "V", "V", "V", "V", "V", "B", "B", "B", "B", "B", "B", "B", "B", "B", "B", "B", "B", "B", "B", "B", "B", "V", "V", "V", "V", "V", "V", "V", "V"], "cartesian_positions_angstrom": [[-0.748, -10.5, -14.537], [-3.786, -10.5, -14.537], [-3.798, -4.372, -14.537], [-0.76, -4.372, -14.537], [-0.794, -7.476, -14.53], [-3.832, -7.476, -14.53], [-0.713, -1.349, -14.528], [-3.752, -1.349, -14.528], [-2.318, -5.915, -13.928], [-5.356, -5.915, -13.928], [-5.267, -12.042, -13.925], [-2.228, -12.042, -13.925], [-2.304, -8.995, -13.8], [-5.342, -8.995, -13.8], [-5.28, -2.868, -13.797], [-2.242, -2.868, -13.797], [-3.859, -5.901, -13.013], [-0.821, -5.901, -13.013], [-3.727, -12.028, -13.01], [-0.689, -12.028, -13.01], [-0.798, -9.0, -12.861], [-3.836, -9.0, -12.861], [-3.749, -2.873, -12.858], [-0.71, -2.873, -12.858], [-2.375, -7.325, -12.224], [-5.413, -7.325, -12.224], [-5.206, -1.195, -12.222], [-2.167, -1.195, -12.222], [-2.274, -10.652, -12.125], [-5.313, -10.652, -12.125], [-2.269, -4.527, -12.126], [-5.308, -4.527, -12.126], [-2.656, -5.97, -10.743], [-5.694, -5.97, -10.743], [-1.892, -12.094, -10.739], [-4.93, -12.094, -10.739], [-3.308, -2.559, -10.372], [-0.27, -2.558, -10.372], [-1.25, -8.688, -10.369], [-4.288, -8.688, -10.369], [-1.67, -3.805, -10.117], [-4.708, -3.805, -10.117], [-2.893, -9.938, -10.11], [-5.932, -9.938, -10.11], [-3.24, -11.781, -9.441], [-0.202, -11.781, -9.441], [-1.324, -5.651, -9.436], [-4.362, -5.652, -9.436], [-3.204, -1.439, -8.833], [-0.165, -1.438, -8.833], [-1.356, -7.566, -8.83], [-4.394, -7.566, -8.83], [-5.984, -5.492, -8.127], [-2.945, -5.492, -8.127], [-4.652, -11.622, -8.124], [-1.613, -11.621, -8.124], [-2.981, -7.437, -7.422], [-1.578, -1.306, -7.424], [-6.019, -7.437, -7.422], [-4.616, -1.306, -7.423], [-3.031, -9.346, -7.188], [-1.527, -3.217, -7.192], [-4.565, -3.217, -7.192], [0.007, -9.345, -7.188], [-4.554, -10.294, -6.793], [-1.516, -10.294, -6.793], [-6.081, -4.164, -6.794], [-3.042, -4.164, -6.794], [-4.523, -7.064, -6.281], [-3.074, -0.939, -6.281], [-1.484, -7.064, -6.281], [-0.037, -0.939, -6.281], [-4.556, -10.774, -5.044], [-3.041, -4.645, -5.045], [-1.518, -10.774, -5.044], [-0.002, -4.644, -5.045], [-4.557, -7.505, -4.484], [-3.038, -1.377, -4.484], [-1.519, -7.505, -4.484], [0.0, -1.377, -4.484], [-4.557, -2.371, -4.196], [-3.038, -8.498, -4.196], [-1.519, -2.371, -4.196], [0.0, -8.498, -4.196], [-4.557, -4.28, -3.866], [-3.038, -10.408, -3.866], [-1.519, -4.28, -3.866], [0.0, -10.408, -3.866], [-4.557, -6.171, -3.178], [-3.038, -0.043, -3.178], [-1.519, -6.171, -3.178], [0.0, -0.043, -3.178], [-4.557, -10.242, -2.462], [-3.038, -4.115, -2.462], [-1.519, -10.242, -2.462], [0.0, -4.115, -2.462], [-4.557, -12.133, -1.775], [-3.038, -6.005, -1.775], [-1.519, -12.133, -1.775], [0.0, -6.005, -1.775], [-4.557, -1.787, -1.445], [-3.038, -7.915, -1.445], [-1.519, -1.787, -1.445], [0.0, -7.915, -1.445], [-4.557, -8.908, -1.156], [-3.038, -2.78, -1.156], [-1.519, -8.908, -1.156], [0.0, -2.78, -1.156], [-4.557, -5.652, -0.616], [-3.038, -11.78, -0.616], [-1.519, -5.652, -0.616], [0.0, -11.78, -0.616], [-4.557, -9.376, 0.616], [-3.038, -3.248, 0.616], [-1.519, -9.376, 0.616], [0.0, -3.248, 0.616], [-4.557, -6.119, 1.156], [-3.038, -12.247, 1.156], [-1.519, -6.119, 1.156], [0.0, -12.247, 1.156], [-4.557, -0.985, 1.445], [-3.038, -7.113, 1.445], [-1.519, -0.985, 1.445], [0.0, -7.113, 1.445], [-4.557, -2.894, 1.775], [-3.038, -9.022, 1.775], [-1.519, -2.894, 1.775], [0.0, -9.022, 1.775], [-4.557, -4.785, 2.462], [-3.038, -10.913, 2.462], [-1.519, -4.785, 2.462], [0.0, -10.913, 2.462], [-4.557, -8.857, 3.178], [-3.038, -2.729, 3.178], [-1.519, -8.857, 3.178], [0.0, -2.729, 3.178], [-4.557, -10.747, 3.866], [-3.038, -4.619, 3.866], [-1.519, -10.747, 3.866], [0.0, -4.619, 3.866], [-4.557, -0.401, 4.196], [-3.038, -6.529, 4.196], [-1.519, -0.401, 4.196], [0.0, -6.529, 4.196], [-4.557, -7.522, 4.484], [-3.038, -1.394, 4.484], [-1.519, -7.522, 4.484], [0.0, -1.394, 4.484], [-4.555, -4.254, 5.045], [-3.04, -10.382, 5.045], [-1.517, -4.254, 5.045], [-0.002, -10.382, 5.045], [-4.522, -7.961, 6.28], [-3.074, -1.833, 6.281], [-1.483, -7.962, 6.28], [-0.036, -1.834, 6.28], [-1.514, -4.735, 6.794], [-4.553, -4.734, 6.794], [-6.079, -10.863, 6.794], [-3.041, -10.862, 6.794], [-1.526, -11.811, 7.19], [-3.03, -5.683, 7.189], [-4.564, -11.812, 7.19], [0.008, -5.684, 7.189], [-4.616, -1.465, 7.422], [-1.577, -1.465, 7.423], [-2.98, -7.593, 7.421], [-6.018, -7.594, 7.422], [-1.614, -3.406, 8.124], [-5.982, -9.535, 8.124], [-4.652, -3.405, 8.124], [-2.942, -9.534, 8.124], [-4.394, -7.462, 8.83], [-1.357, -7.463, 8.83], [-0.165, -1.336, 8.834], [-3.205, -1.335, 8.833], [-1.316, -9.376, 9.44], [-0.205, -3.248, 9.442], [-3.244, -3.248, 9.441], [-4.354, -9.376, 9.44], [-5.932, -5.094, 10.11], [-2.893, -5.093, 10.11], [-1.661, -11.22, 10.112], [-4.699, -11.22, 10.111], [-1.256, -6.342, 10.364], [-4.293, -6.341, 10.364], [-3.303, -0.212, 10.366], [-0.264, -0.212, 10.366], [-4.939, -2.933, 10.742], [-1.901, -2.934, 10.742], [-2.654, -9.061, 10.743], [-5.692, -9.061, 10.743], [-2.278, -10.512, 12.126], [-5.316, -10.512, 12.126], [-5.317, -4.382, 12.128], [-2.279, -4.382, 12.128], [-2.38, -7.705, 12.221], [-5.418, -7.705, 12.221], [-5.215, -1.578, 12.221], [-2.177, -1.578, 12.221], [-3.758, -12.164, 12.862], [-0.719, -12.164, 12.862], [-3.839, -6.035, 12.864], [-0.8, -6.035, 12.864], [-0.826, -9.132, 13.012], [-3.864, -9.132, 13.012], [-0.695, -3.005, 13.012], [-3.733, -3.005, 13.012], [-2.309, -6.04, 13.8], [-5.348, -6.04, 13.8], [-5.288, -12.168, 13.799], [-2.25, -12.168, 13.799], [-2.324, -9.121, 13.924], [-5.362, -9.121, 13.924], [-5.273, -2.994, 13.925], [-2.235, -2.994, 13.925], [-3.757, -1.43, 14.531], [-0.719, -1.43, 14.531], [-3.837, -7.558, 14.532], [-0.798, -7.558, 14.532], [-0.765, -10.663, 14.538], [-3.804, -10.663, 14.538], [-3.791, -4.535, 14.539], [-0.753, -4.535, 14.539], [-5.324, -6.046, 16.19], [-5.307, -2.986, 16.211], [-5.31, -12.174, 16.189], [-5.327, -9.114, 16.211], [-2.286, -6.046, 16.19], [-2.268, -2.986, 16.211], [-2.271, -12.174, 16.189], [-2.289, -9.114, 16.211], [-3.796, -4.519, 16.863], [-3.791, -1.451, 16.86], [-3.8, -10.647, 16.863], [-3.806, -7.579, 16.86], [-0.758, -4.519, 16.863], [-0.752, -1.451, 16.86], [-0.762, -10.647, 16.863], [-0.767, -7.579, 16.86], [-5.316, -4.52, 17.869], [-5.313, -1.448, 17.866], [-5.319, -10.647, 17.869], [-5.322, -7.576, 17.866], [-2.278, -4.52, 17.869], [-2.275, -1.448, 17.866], [-2.281, -10.647, 17.869], [-2.284, -7.576, 17.866], [-3.793, -2.983, 18.529], [-3.796, -12.176, 18.532], [-3.801, -9.111, 18.53], [-3.798, -6.048, 18.532], [-0.755, -2.983, 18.529], [-0.757, -12.176, 18.532], [-0.762, -9.111, 18.53], [-0.76, -6.048, 18.532], [-5.313, -4.516, 20.187], [-5.318, -1.451, 20.185], [-5.32, -10.644, 20.187], [-5.315, -7.579, 20.185], [-2.274, -4.516, 20.187], [-2.28, -1.451, 20.185], [-2.282, -10.644, 20.187], [-2.277, -7.579, 20.185], [-3.796, -2.981, 20.847], [-3.802, -12.18, 20.85], [-3.799, -9.108, 20.847], [-3.793, -6.052, 20.851], [-0.758, -2.981, 20.847], [-0.764, -12.18, 20.85], [-0.761, -9.108, 20.847], [-0.755, -6.052, 20.851], [-5.315, -2.981, 21.853], [-5.325, -12.178, 21.856], [-5.319, -9.109, 21.853], [-5.31, -6.05, 21.857], [-2.277, -2.981, 21.853], [-2.287, -12.178, 21.856], [-2.281, -9.109, 21.853], [-2.271, -6.05, 21.857], [-3.804, -1.454, 22.527], [-3.807, -10.641, 22.504], [-3.789, -7.581, 22.528], [-3.787, -4.513, 22.506], [-0.766, -1.454, 22.527], [-0.769, -10.641, 22.504], [-0.75, -7.581, 22.528], [-0.748, -4.513, 22.506]]}, "structure_relaxed_in_r2scan": {"lattice_angstrom": [[-6.077, 0.0, 0.0], [0.0, -12.256, 0.0], [1.517, -4.686, 38.789]], "species": ["V", "V", "V", "V", "V", "V", "V", "V", "B", "B", "B", "B", "B", "B", "B", "B", "B", "B", "B", "B", "B", "B", "B", "B", "V", "V", "V", "V", "V", "V", "V", "V", "O", "O", "O", "O", "Ga", "Ga", "Ga", "Ga", "O", "O", "O", "O", "Ga", "Ga", "Ga", "Ga", "O", "O", "O", "O", "O", "O", "O", "O", "Ga", "Ga", "Ga", "Ga", "O", "O", "O", "O", "Ga", "Ga", "Ga", "Ga", "O", "O", "O", "O", "O", "O", "O", "O", "Ga", "Ga", "Ga", "Ga", "O", "O", "O", "O", "Ga", "Ga", "Ga", "Ga", "O", "O", "O", "O", "O", "O", "O", "O", "Ga", "Ga", "Ga", "Ga", "O", "O", "O", "O", "Ga", "Ga", "Ga", "Ga", "O", "O", "O", "O", "O", "O", "O", "O", "Ga", "Ga", "Ga", "Ga", "O", "O", "O", "O", "Ga", "Ga", "Ga", "Ga", "O", "O", "O", "O", "O", "O", "O", "O", "Ga", "Ga", "Ga", "Ga", "O", "O", "O", "O", "Ga", "Ga", "Ga", "Ga", "O", "O", "O", "O", "O", "O", "O", "O", "Ga", "Ga", "Ga", "Ga", "O", "O", "O", "O", "Ga", "Ga", "Ga", "Ga", "O", "O", "O", "O", "O", "O", "O", "O", "Ga", "Ga", "Ga", "Ga", "O", "O", "O", "O", "Ga", "Ga", "Ga", "Ga", "O", "O", "O", "O", "V", "V", "V", "V", "V", "V", "V", "V", "B", "B", "B", "B", "B", "B", "B", "B", "B", "B", "B", "B", "B", "B", "B", "B", "V", "V", "V", "V", "V", "V", "V", "V", "V", "V", "V", "V", "V", "V", "V", "V", "B", "B", "B", "B", "B", "B", "B", "B", "B", "B", "B", "B", "B", "B", "B", "B", "V", "V", "V", "V", "V", "V", "V", "V", "V", "V", "V", "V", "V", "V", "V", "V", "B", "B", "B", "B", "B", "B", "B", "B", "B", "B", "B", "B", "B", "B", "B", "B", "V", "V", "V", "V", "V", "V", "V", "V"], "cartesian_positions_angstrom": [[-0.747, -10.526, -14.591], [-3.786, -10.526, -14.591], [-3.806, -4.398, -14.591], [-0.768, -4.398, -14.591], [-0.796, -7.511, -14.594], [-3.834, -7.511, -14.594], [-0.719, -1.383, -14.594], [-3.758, -1.383, -14.594], [-2.325, -5.95, -13.968], [-5.363, -5.95, -13.968], [-5.267, -12.078, -13.968], [-2.228, -12.078, -13.968], [-2.308, -9.021, -13.848], [-5.346, -9.021, -13.848], [-5.284, -2.893, -13.848], [-2.246, -2.893, -13.848], [-3.868, -5.932, -13.059], [-0.83, -5.932, -13.059], [-3.724, -12.06, -13.059], [-0.685, -12.06, -13.059], [-0.798, -9.027, -12.938], [-3.836, -9.027, -12.938], [-3.756, -2.9, -12.938], [-0.717, -2.9, -12.938], [-2.377, -7.354, -12.256], [-5.416, -7.354, -12.256], [-5.215, -1.226, -12.256], [-2.177, -1.226, -12.256], [-2.283, -10.69, -12.151], [-5.322, -10.69, -12.151], [-2.27, -4.562, -12.151], [-5.309, -4.562, -12.151], [-2.681, -5.989, -10.708], [-5.719, -5.989, -10.708], [-1.874, -12.117, -10.708], [-4.912, -12.117, -10.708], [-3.258, -2.544, -10.374], [-0.22, -2.544, -10.374], [-1.296, -8.672, -10.374], [-4.334, -8.672, -10.374], [-1.605, -3.83, -10.146], [-4.643, -3.83, -10.146], [-2.949, -9.958, -10.146], [-5.988, -9.959, -10.146], [-3.274, -11.787, -9.469], [-0.236, -11.788, -9.469], [-1.28, -5.66, -9.47], [-4.319, -5.66, -9.47], [-3.19, -1.428, -8.784], [-0.154, -1.429, -8.784], [-1.363, -7.557, -8.783], [-4.403, -7.556, -8.784], [-5.986, -5.476, -8.104], [-2.947, -5.475, -8.103], [-4.647, -11.603, -8.103], [-1.608, -11.604, -8.104], [-2.961, -7.404, -7.428], [-1.595, -1.277, -7.427], [-5.999, -7.404, -7.427], [-4.633, -1.276, -7.428], [-3.017, -9.317, -7.131], [-1.539, -3.189, -7.131], [-4.578, -3.189, -7.131], [0.021, -9.317, -7.132], [-4.539, -10.281, -6.798], [-1.501, -10.282, -6.798], [-6.094, -4.154, -6.798], [-3.056, -4.154, -6.798], [-4.509, -7.041, -6.252], [-3.085, -0.913, -6.252], [-1.472, -7.042, -6.252], [-0.046, -0.914, -6.252], [-4.554, -10.751, -5.025], [-3.042, -4.623, -5.025], [-1.516, -10.751, -5.025], [-0.003, -4.624, -5.025], [-4.557, -7.505, -4.484], [-3.038, -1.377, -4.484], [-1.519, -7.505, -4.484], [0.0, -1.377, -4.484], [-4.557, -2.371, -4.196], [-3.038, -8.498, -4.196], [-1.519, -2.371, -4.196], [0.0, -8.498, -4.196], [-4.557, -4.28, -3.866], [-3.038, -10.408, -3.866], [-1.519, -4.28, -3.866], [0.0, -10.408, -3.866], [-4.557, -6.171, -3.178], [-3.038, -0.043, -3.178], [-1.519, -6.171, -3.178], [0.0, -0.043, -3.178], [-4.557, -10.242, -2.462], [-3.038, -4.115, -2.462], [-1.519, -10.242, -2.462], [0.0, -4.115, -2.462], [-4.557, -12.133, -1.775], [-3.038, -6.005, -1.775], [-1.519, -12.133, -1.775], [0.0, -6.005, -1.775], [-4.557, -1.787, -1.445], [-3.038, -7.915, -1.445], [-1.519, -1.787, -1.445], [0.0, -7.915, -1.445], [-4.557, -8.908, -1.156], [-3.038, -2.78, -1.156], [-1.519, -8.908, -1.156], [0.0, -2.78, -1.156], [-4.557, -5.652, -0.616], [-3.038, -11.78, -0.616], [-1.519, -5.652, -0.616], [0.0, -11.78, -0.616], [-4.557, -9.376, 0.616], [-3.038, -3.248, 0.616], [-1.519, -9.376, 0.616], [0.0, -3.248, 0.616], [-4.557, -6.119, 1.156], [-3.038, -12.247, 1.156], [-1.519, -6.119, 1.156], [0.0, -12.247, 1.156], [-4.557, -0.985, 1.445], [-3.038, -7.113, 1.445], [-1.519, -0.985, 1.445], [0.0, -7.113, 1.445], [-4.557, -2.894, 1.775], [-3.038, -9.022, 1.775], [-1.519, -2.894, 1.775], [0.0, -9.022, 1.775], [-4.557, -4.785, 2.462], [-3.038, -10.913, 2.462], [-1.519, -4.785, 2.462], [0.0, -10.913, 2.462], [-4.557, -8.857, 3.178], [-3.038, -2.729, 3.178], [-1.519, -8.857, 3.178], [0.0, -2.729, 3.178], [-4.557, -10.747, 3.866], [-3.038, -4.619, 3.866], [-1.519, -10.747, 3.866], [0.0, -4.619, 3.866], [-4.557, -0.401, 4.196], [-3.038, -6.529, 4.196], [-1.519, -0.401, 4.196], [0.0, -6.529, 4.196], [-4.557, -7.522, 4.484], [-3.038, -1.394, 4.484], [-1.519, -7.522, 4.484], [0.0, -1.394, 4.484], [-4.554, -4.279, 5.025], [-3.042, -10.407, 5.025], [-1.516, -4.279, 5.025], [-0.003, -10.407, 5.025], [-4.509, -7.992, 6.25], [-3.086, -1.864, 6.25], [-1.471, -7.991, 6.25], [-0.048, -1.864, 6.249], [-1.501, -4.754, 6.796], [-4.539, -4.755, 6.796], [-6.094, -10.883, 6.796], [-3.056, -10.882, 6.796], [-1.54, -11.847, 7.129], [-3.017, -5.719, 7.129], [-4.578, -11.847, 7.13], [0.021, -5.719, 7.129], [-4.635, -1.504, 7.425], [-1.596, -1.504, 7.425], [-2.961, -7.632, 7.425], [-5.999, -7.632, 7.425], [-1.61, -3.433, 8.1], [-5.985, -9.561, 8.1], [-4.648, -3.433, 8.1], [-2.948, -9.561, 8.1], [-4.403, -7.481, 8.782], [-1.364, -7.481, 8.781], [-0.155, -1.353, 8.782], [-3.192, -1.353, 8.781], [-1.281, -9.379, 9.465], [-0.238, -3.252, 9.465], [-3.276, -3.252, 9.465], [-4.319, -9.38, 9.465], [-5.989, -5.081, 10.141], [-2.951, -5.081, 10.141], [-1.606, -11.209, 10.141], [-4.644, -11.209, 10.141], [-1.296, -6.369, 10.371], [-4.334, -6.369, 10.371], [-3.261, -0.241, 10.371], [-0.223, -0.241, 10.371], [-4.914, -2.924, 10.702], [-1.875, -2.924, 10.702], [-2.682, -9.052, 10.702], [-5.72, -9.052, 10.702], [-2.272, -10.482, 12.143], [-5.31, -10.482, 12.143], [-5.324, -4.354, 12.143], [-2.285, -4.354, 12.143], [-2.379, -7.69, 12.249], [-5.417, -7.69, 12.249], [-5.216, -1.562, 12.249], [-2.178, -1.562, 12.249], [-3.757, -12.145, 12.929], [-0.719, -12.145, 12.929], [-3.838, -6.017, 12.929], [-0.8, -6.017, 12.929], [-0.832, -9.112, 13.051], [-3.87, -9.112, 13.051], [-0.687, -2.984, 13.051], [-3.725, -2.984, 13.051], [-2.31, -6.024, 13.84], [-5.348, -6.024, 13.84], [-5.286, -12.152, 13.84], [-2.247, -12.152, 13.84], [-2.327, -9.095, 13.959], [-5.365, -9.095, 13.959], [-5.268, -2.967, 13.959], [-2.23, -2.967, 13.959], [-3.759, -1.406, 14.585], [-0.721, -1.406, 14.585], [-3.836, -7.534, 14.585], [-0.798, -7.534, 14.585], [-0.77, -10.647, 14.582], [-3.808, -10.647, 14.582], [-3.787, -4.519, 14.582], [-0.749, -4.519, 14.582], [-5.323, -6.034, 16.229], [-5.305, -2.974, 16.252], [-5.31, -12.162, 16.229], [-5.329, -9.102, 16.252], [-2.285, -6.034, 16.229], [-2.267, -2.974, 16.252], [-2.272, -12.162, 16.229], [-2.29, -9.102, 16.252], [-3.796, -4.504, 16.898], [-3.791, -1.438, 16.898], [-3.8, -10.631, 16.898], [-3.804, -7.566, 16.898], [-0.757, -4.504, 16.898], [-0.753, -1.438, 16.898], [-0.761, -10.631, 16.898], [-0.766, -7.566, 16.898], [-5.315, -4.506, 17.903], [-5.312, -1.437, 17.901], [-5.318, -10.633, 17.903], [-5.321, -7.565, 17.901], [-2.277, -4.506, 17.903], [-2.274, -1.437, 17.901], [-2.28, -10.633, 17.903], [-2.283, -7.565, 17.901], [-3.791, -2.971, 18.56], [-3.798, -12.164, 18.56], [-3.804, -9.099, 18.56], [-3.798, -6.036, 18.56], [-0.753, -2.971, 18.56], [-0.759, -12.164, 18.56], [-0.766, -9.099, 18.56], [-0.76, -6.036, 18.56], [-5.31, -4.507, 20.218], [-5.317, -1.441, 20.219], [-5.323, -10.634, 20.218], [-5.317, -7.569, 20.219], [-2.272, -4.507, 20.218], [-2.279, -1.441, 20.219], [-2.285, -10.634, 20.218], [-2.278, -7.569, 20.219], [-3.796, -2.972, 20.875], [-3.802, -12.168, 20.878], [-3.799, -9.1, 20.875], [-3.793, -6.04, 20.878], [-0.758, -2.972, 20.875], [-0.764, -12.168, 20.878], [-0.761, -9.1, 20.875], [-0.755, -6.04, 20.878], [-5.315, -2.974, 21.88], [-5.324, -12.167, 21.88], [-5.319, -9.102, 21.88], [-5.31, -6.039, 21.881], [-2.276, -2.974, 21.88], [-2.285, -12.167, 21.88], [-2.28, -9.102, 21.88], [-2.272, -6.039, 21.881], [-3.804, -1.443, 22.55], [-3.809, -10.631, 22.527], [-3.791, -7.571, 22.55], [-3.786, -4.503, 22.527], [-0.766, -1.443, 22.55], [-0.771, -10.631, 22.527], [-0.753, -7.571, 22.55], [-0.748, -4.503, 22.527]]}}, {"contact_face": "(010)", "contact_strains_percent": [3.6, 0.3], "area_angstrom2": 74.5, "formula": "B64Ga64O96V64", "electron_barrier_eV": 0.21, "hole_barrier_eV": 3.98, "interface_energy_J_per_m2": 2.48, "k_mesh": [4, 2, 1], "largest_force_eV_per_angstrom": 0.075, "relaxation_settled": true, "thickest_mixed_layer_angstrom": 0.0, "contact_atoms": 128, "contact_atoms_over_3.6_angstrom_from_the_semiconductors": 88, "structure_from_the_learned_potential": {"lattice_angstrom": [[-6.077, 0.0, 0.0], [0.0, -12.256, 0.0], [-1.229, -1.766, 38.747]], "species": ["V", "V", "V", "V", "V", "V", "V", "V", "B", "B", "B", "B", "B", "B", "B", "B", "B", "B", "B", "B", "B", "B", "B", "B", "V", "V", "V", "V", "V", "V", "V", "V", "O", "O", "O", "O", "Ga", "Ga", "O", "O", "Ga", "Ga", "O", "O", "Ga", "Ga", "Ga", "Ga", "O", "O", "O", "O", "O", "O", "O", "O", "Ga", "Ga", "Ga", "Ga", "O", "O", "O", "O", "Ga", "Ga", "Ga", "Ga", "O", "O", "O", "O", "O", "O", "O", "O", "Ga", "Ga", "Ga", "Ga", "O", "O", "O", "O", "Ga", "Ga", "Ga", "Ga", "O", "O", "O", "O", "O", "O", "O", "O", "Ga", "Ga", "Ga", "Ga", "O", "O", "O", "O", "Ga", "Ga", "Ga", "Ga", "O", "O", "O", "O", "O", "O", "O", "O", "Ga", "Ga", "Ga", "Ga", "O", "O", "O", "O", "Ga", "Ga", "Ga", "Ga", "O", "O", "O", "O", "O", "O", "O", "O", "Ga", "Ga", "Ga", "Ga", "O", "O", "O", "O", "Ga", "Ga", "Ga", "Ga", "O", "O", "O", "O", "O", "O", "O", "O", "Ga", "Ga", "Ga", "Ga", "O", "O", "O", "O", "Ga", "Ga", "Ga", "Ga", "O", "O", "O", "O", "O", "O", "O", "O", "Ga", "Ga", "Ga", "Ga", "O", "O", "Ga", "Ga", "O", "O", "Ga", "Ga", "O", "O", "O", "O", "V", "V", "V", "V", "V", "V", "V", "V", "B", "B", "B", "B", "B", "B", "B", "B", "B", "B", "B", "B", "B", "B", "B", "B", "V", "V", "V", "V", "V", "V", "V", "V", "V", "V", "V", "V", "V", "V", "V", "V", "B", "B", "B", "B", "B", "B", "B", "B", "B", "B", "B", "B", "B", "B", "B", "B", "V", "V", "V", "V", "V", "V", "V", "V", "V", "V", "V", "V", "V", "V", "V", "V", "B", "B", "B", "B", "B", "B", "B", "B", "B", "B", "B", "B", "B", "B", "B", "B", "V", "V", "V", "V", "V", "V", "V", "V"], "cartesian_positions_angstrom": [[-3.915, -5.856, -14.604], [-0.877, -5.856, -14.604], [-3.98, -11.974, -14.551], [-0.942, -11.974, -14.551], [-3.936, -8.942, -14.544], [-0.898, -8.942, -14.544], [-0.912, -2.806, -14.531], [-3.95, -2.806, -14.531], [-2.387, -7.4, -13.901], [-5.425, -7.4, -13.901], [-5.496, -1.282, -13.868], [-2.457, -1.282, -13.868], [-5.457, -4.322, -13.864], [-2.418, -4.322, -13.864], [-2.45, -10.448, -13.833], [-5.488, -10.448, -13.833], [-2.369, -5.856, -13.028], [-5.408, -5.856, -13.028], [-5.521, -11.987, -12.988], [-2.483, -11.987, -12.988], [-5.446, -8.912, -12.941], [-2.408, -8.912, -12.941], [-2.44, -2.817, -12.875], [-5.478, -2.817, -12.875], [-3.86, -7.295, -12.24], [-0.822, -7.295, -12.24], [-0.962, -1.19, -12.226], [-4.0, -1.19, -12.226], [-3.938, -4.47, -12.141], [-0.899, -4.47, -12.141], [-4.007, -10.549, -12.019], [-0.969, -10.549, -12.019], [-3.564, -5.897, -10.77], [-0.526, -5.897, -10.77], [-4.139, -12.233, -10.714], [-1.1, -12.233, -10.714], [-5.332, -8.386, -10.517], [-2.294, -8.386, -10.517], [-2.56, -10.228, -10.512], [-5.599, -10.228, -10.511], [-2.937, -2.592, -10.358], [-5.975, -2.592, -10.358], [-4.549, -3.78, -10.062], [-1.511, -3.78, -10.062], [-2.709, -11.871, -9.505], [-5.747, -11.872, -9.504], [-4.808, -5.604, -9.391], [-1.77, -5.604, -9.39], [-4.87, -7.527, -8.862], [-1.831, -7.527, -8.862], [-2.879, -1.471, -8.819], [-5.915, -1.472, -8.819], [-4.4, -11.637, -8.146], [-1.363, -11.636, -8.146], [-0.163, -5.467, -8.106], [-3.201, -5.467, -8.105], [-4.475, -1.297, -7.419], [-1.437, -1.297, -7.42], [-3.12, -7.442, -7.412], [-0.081, -7.442, -7.412], [-3.06, -9.361, -7.255], [-0.022, -9.361, -7.255], [-1.524, -3.2, -7.157], [-4.562, -3.2, -7.157], [-1.535, -10.31, -6.823], [-4.573, -10.31, -6.824], [-0.01, -4.144, -6.773], [-3.048, -4.143, -6.773], [-4.609, -7.086, -6.287], [-2.981, -0.926, -6.275], [-1.571, -7.087, -6.287], [0.056, -0.926, -6.276], [-4.563, -10.752, -5.06], [-3.038, -4.658, -5.038], [-1.524, -10.752, -5.06], [0.0, -4.658, -5.038], [-4.557, -7.505, -4.484], [-3.038, -1.377, -4.484], [-1.519, -7.505, -4.484], [0.0, -1.377, -4.484], [-4.557, -2.371, -4.196], [-3.038, -8.498, -4.196], [-1.519, -2.371, -4.196], [0.0, -8.498, -4.196], [-4.557, -4.28, -3.866], [-3.038, -10.408, -3.866], [-1.519, -4.28, -3.866], [0.0, -10.408, -3.866], [-4.557, -6.171, -3.178], [-3.038, -0.043, -3.178], [-1.519, -6.171, -3.178], [0.0, -0.043, -3.178], [-4.557, -10.242, -2.462], [-3.038, -4.115, -2.462], [-1.519, -10.242, -2.462], [0.0, -4.115, -2.462], [-4.557, -12.133, -1.775], [-3.038, -6.005, -1.775], [-1.519, -12.133, -1.775], [0.0, -6.005, -1.775], [-4.557, -1.787, -1.445], [-3.038, -7.915, -1.445], [-1.519, -1.787, -1.445], [0.0, -7.915, -1.445], [-4.557, -8.908, -1.156], [-3.038, -2.78, -1.156], [-1.519, -8.908, -1.156], [0.0, -2.78, -1.156], [-4.557, -5.652, -0.616], [-3.038, -11.78, -0.616], [-1.519, -5.652, -0.616], [0.0, -11.78, -0.616], [-4.557, -9.376, 0.616], [-3.038, -3.248, 0.616], [-1.519, -9.376, 0.616], [0.0, -3.248, 0.616], [-4.557, -6.119, 1.156], [-3.038, -12.247, 1.156], [-1.519, -6.119, 1.156], [0.0, -12.247, 1.156], [-4.557, -0.985, 1.445], [-3.038, -7.113, 1.445], [-1.519, -0.985, 1.445], [0.0, -7.113, 1.445], [-4.557, -2.894, 1.775], [-3.038, -9.022, 1.775], [-1.519, -2.894, 1.775], [0.0, -9.022, 1.775], [-4.557, -4.785, 2.462], [-3.038, -10.913, 2.462], [-1.519, -4.785, 2.462], [0.0, -10.913, 2.462], [-4.557, -8.857, 3.178], [-3.038, -2.729, 3.178], [-1.519, -8.857, 3.178], [0.0, -2.729, 3.178], [-4.557, -10.747, 3.866], [-3.038, -4.619, 3.866], [-1.519, -10.747, 3.866], [0.0, -4.619, 3.866], [-4.557, -0.401, 4.196], [-3.038, -6.529, 4.196], [-1.519, -0.401, 4.196], [0.0, -6.529, 4.196], [-4.557, -7.522, 4.484], [-3.038, -1.394, 4.484], [-1.519, -7.522, 4.484], [0.0, -1.394, 4.484], [-4.558, -4.241, 5.039], [-3.033, -10.402, 5.06], [-1.52, -4.242, 5.039], [0.005, -10.402, 5.06], [-4.614, -7.972, 6.276], [-2.988, -1.814, 6.288], [-1.576, -7.972, 6.275], [0.051, -1.814, 6.288], [-1.509, -4.759, 6.774], [-4.547, -4.759, 6.774], [-6.06, -10.846, 6.823], [-3.022, -10.846, 6.823], [-6.072, -5.701, 7.16], [-3.034, -5.701, 7.16], [-1.497, -11.795, 7.253], [-4.535, -11.795, 7.253], [-4.479, -1.458, 7.411], [-1.44, -1.458, 7.411], [-3.12, -7.605, 7.42], [-0.082, -7.605, 7.419], [-1.36, -3.434, 8.106], [-4.398, -3.434, 8.106], [-0.154, -9.517, 8.141], [-3.193, -9.517, 8.141], [-4.721, -7.429, 8.821], [-1.682, -7.429, 8.822], [-5.768, -1.374, 8.862], [-2.729, -1.374, 8.861], [-2.794, -3.298, 9.388], [-5.832, -3.298, 9.388], [-4.896, -9.282, 9.509], [-1.858, -9.282, 9.509], [-3.054, -5.122, 10.066], [-0.016, -5.122, 10.066], [-4.665, -6.308, 10.354], [-1.627, -6.308, 10.354], [-5.032, -10.93, 10.508], [-1.993, -10.93, 10.508], [-2.271, -0.515, 10.515], [-5.309, -0.515, 10.515], [-0.422, -8.924, 10.712], [-3.46, -8.924, 10.712], [-4.026, -3.0, 10.774], [-0.988, -3.0, 10.774], [-0.552, -10.61, 12.022], [-3.591, -10.61, 12.022], [-0.622, -4.434, 12.141], [-3.66, -4.434, 12.141], [-3.598, -7.708, 12.226], [-0.56, -7.708, 12.226], [-3.739, -1.603, 12.238], [-0.701, -1.603, 12.238], [-5.16, -6.082, 12.875], [-2.122, -6.082, 12.875], [-5.191, 0.013, 12.941], [-2.152, 0.013, 12.941], [-2.078, -9.168, 12.988], [-5.117, -9.168, 12.988], [-5.23, -3.044, 13.029], [-2.192, -3.044, 13.029], [-2.112, -10.708, 13.831], [-5.15, -10.708, 13.831], [-2.143, -4.578, 13.864], [-5.181, -4.578, 13.864], [-5.141, -7.616, 13.865], [-2.103, -7.616, 13.865], [-5.212, -1.499, 13.899], [-2.174, -1.499, 13.899], [-0.611, -6.093, 14.532], [-3.65, -6.093, 14.532], [-0.625, 0.043, 14.544], [-3.664, 0.043, 14.544], [-0.582, -9.182, 14.552], [-3.62, -9.182, 14.552], [-3.685, -3.044, 14.605], [-0.647, -3.044, 14.605], [-2.132, -10.697, 16.206], [-5.17, -10.697, 16.206], [-2.143, -1.498, 16.224], [-5.182, -1.498, 16.224], [-2.14, -4.569, 16.219], [-5.178, -4.569, 16.219], [-2.128, -7.63, 16.2], [-5.166, -7.63, 16.2], [-0.619, 0.03, 16.872], [-3.657, 0.03, 16.872], [-0.622, -3.035, 16.895], [-3.661, -3.035, 16.895], [-0.615, -6.1, 16.866], [-3.654, -6.1, 16.866], [-0.611, -9.164, 16.87], [-3.65, -9.164, 16.87], [-0.615, -10.695, 17.877], [-3.653, -10.695, 17.877], [-0.622, -1.5, 17.891], [-3.66, -1.5, 17.891], [-0.62, -4.569, 17.888], [-3.658, -4.569, 17.888], [-0.612, -7.631, 17.872], [-3.651, -7.631, 17.872], [-5.176, 0.031, 18.548], [-2.138, 0.031, 18.548], [-5.179, -3.034, 18.555], [-2.14, -3.034, 18.555], [-5.173, -6.101, 18.542], [-2.135, -6.101, 18.542], [-5.17, -9.163, 18.539], [-2.132, -9.163, 18.539], [-0.615, -10.695, 20.198], [-3.654, -10.695, 20.198], [-0.621, -1.502, 20.208], [-3.659, -1.502, 20.208], [-0.618, -4.564, 20.205], [-3.656, -4.564, 20.205], [-0.613, -7.63, 20.191], [-3.651, -7.63, 20.191], [-5.177, 0.03, 20.868], [-2.139, 0.03, 20.868], [-5.179, -3.034, 20.874], [-2.141, -3.034, 20.874], [-5.172, -6.096, 20.858], [-2.134, -6.096, 20.858], [-5.17, -9.165, 20.855], [-2.132, -9.165, 20.855], [-5.173, -10.696, 21.873], [-2.134, -10.696, 21.873], [-5.18, -1.502, 21.876], [-2.142, -1.502, 21.876], [-5.176, -4.565, 21.879], [-2.138, -4.565, 21.879], [-5.169, -7.63, 21.85], [-2.131, -7.63, 21.85], [-3.659, 0.034, 22.541], [-0.621, 0.034, 22.541], [-3.663, -3.035, 22.546], [-0.625, -3.035, 22.546], [-3.651, -6.096, 22.527], [-0.613, -6.096, 22.527], [-3.647, -9.167, 22.523], [-0.609, -9.167, 22.523]]}, "structure_relaxed_in_r2scan": {"lattice_angstrom": [[-6.077, 0.0, 0.0], [0.0, -12.256, 0.0], [-1.28, -1.738, 38.76]], "species": ["V", "V", "V", "V", "V", "V", "V", "V", "B", "B", "B", "B", "B", "B", "B", "B", "B", "B", "B", "B", "B", "B", "B", "B", "V", "V", "V", "V", "V", "V", "V", "V", "O", "O", "O", "O", "Ga", "Ga", "O", "O", "Ga", "Ga", "O", "O", "Ga", "Ga", "Ga", "Ga", "O", "O", "O", "O", "O", "O", "O", "O", "Ga", "Ga", "Ga", "Ga", "O", "O", "O", "O", "Ga", "Ga", "Ga", "Ga", "O", "O", "O", "O", "O", "O", "O", "O", "Ga", "Ga", "Ga", "Ga", "O", "O", "O", "O", "Ga", "Ga", "Ga", "Ga", "O", "O", "O", "O", "O", "O", "O", "O", "Ga", "Ga", "Ga", "Ga", "O", "O", "O", "O", "Ga", "Ga", "Ga", "Ga", "O", "O", "O", "O", "O", "O", "O", "O", "Ga", "Ga", "Ga", "Ga", "O", "O", "O", "O", "Ga", "Ga", "Ga", "Ga", "O", "O", "O", "O", "O", "O", "O", "O", "Ga", "Ga", "Ga", "Ga", "O", "O", "O", "O", "Ga", "Ga", "Ga", "Ga", "O", "O", "O", "O", "O", "O", "O", "O", "Ga", "Ga", "Ga", "Ga", "O", "O", "O", "O", "Ga", "Ga", "Ga", "Ga", "O", "O", "O", "O", "O", "O", "O", "O", "Ga", "Ga", "Ga", "Ga", "O", "O", "Ga", "Ga", "O", "O", "Ga", "Ga", "O", "O", "O", "O", "V", "V", "V", "V", "V", "V", "V", "V", "B", "B", "B", "B", "B", "B", "B", "B", "B", "B", "B", "B", "B", "B", "B", "B", "V", "V", "V", "V", "V", "V", "V", "V", "V", "V", "V", "V", "V", "V", "V", "V", "B", "B", "B", "B", "B", "B", "B", "B", "B", "B", "B", "B", "B", "B", "B", "B", "V", "V", "V", "V", "V", "V", "V", "V", "V", "V", "V", "V", "V", "V", "V", "V", "B", "B", "B", "B", "B", "B", "B", "B", "B", "B", "B", "B", "B", "B", "B", "B", "V", "V", "V", "V", "V", "V", "V", "V"], "cartesian_positions_angstrom": [[-3.869, -5.876, -14.608], [-0.831, -5.876, -14.608], [-3.94, -11.995, -14.557], [-0.901, -11.995, -14.557], [-3.896, -8.959, -14.558], [-0.858, -8.959, -14.558], [-0.881, -2.826, -14.554], [-3.919, -2.826, -14.554], [-2.348, -7.416, -13.916], [-5.387, -7.416, -13.916], [-5.454, -1.3, -13.894], [-2.416, -1.3, -13.894], [-5.417, -4.339, -13.878], [-2.379, -4.339, -13.878], [-2.411, -10.464, -13.843], [-5.45, -10.464, -13.843], [-2.327, -5.867, -13.037], [-5.366, -5.867, -13.037], [-5.482, -12.003, -12.996], [-2.443, -12.003, -12.996], [-5.406, -8.923, -12.961], [-2.368, -8.923, -12.961], [-2.41, -2.828, -12.925], [-5.448, -2.828, -12.925], [-3.82, -7.305, -12.254], [-0.782, -7.305, -12.254], [-0.918, -1.216, -12.249], [-3.957, -1.216, -12.249], [-3.911, -4.494, -12.127], [-0.873, -4.494, -12.127], [-3.974, -10.58, -12.023], [-0.935, -10.58, -12.023], [-3.515, -5.902, -10.714], [-0.477, -5.902, -10.715], [-4.096, -12.257, -10.686], [-1.057, -12.257, -10.686], [-5.287, -8.408, -10.532], [-2.249, -8.408, -10.532], [-2.522, -10.253, -10.506], [-5.56, -10.254, -10.506], [-2.932, -2.544, -10.37], [-5.97, -2.544, -10.37], [-4.582, -3.801, -10.119], [-1.544, -3.801, -10.119], [-2.638, -11.887, -9.527], [-5.676, -11.887, -9.527], [-4.886, -5.614, -9.44], [-1.848, -5.614, -9.44], [-4.866, -7.516, -8.829], [-1.829, -7.515, -8.828], [-2.86, -1.468, -8.772], [-5.898, -1.468, -8.772], [-4.412, -11.626, -8.103], [-1.374, -11.626, -8.103], [-0.182, -5.45, -8.084], [-3.22, -5.451, -8.085], [-4.454, -1.27, -7.414], [-1.416, -1.27, -7.414], [-3.166, -7.405, -7.429], [-0.127, -7.405, -7.43], [-3.089, -9.325, -7.185], [-0.051, -9.325, -7.185], [-1.508, -3.175, -7.098], [-4.546, -3.175, -7.098], [-1.566, -10.292, -6.824], [-4.604, -10.292, -6.824], [0.006, -4.139, -6.781], [-3.032, -4.139, -6.781], [-4.641, -7.062, -6.261], [-2.969, -0.906, -6.244], [-1.602, -7.063, -6.261], [0.069, -0.906, -6.244], [-4.566, -10.735, -5.037], [-3.036, -4.635, -5.019], [-1.528, -10.735, -5.037], [0.002, -4.635, -5.018], [-4.557, -7.505, -4.484], [-3.038, -1.377, -4.484], [-1.519, -7.505, -4.484], [0.0, -1.377, -4.484], [-4.557, -2.371, -4.196], [-3.038, -8.498, -4.196], [-1.519, -2.371, -4.196], [0.0, -8.498, -4.196], [-4.557, -4.28, -3.866], [-3.038, -10.408, -3.866], [-1.519, -4.28, -3.866], [0.0, -10.408, -3.866], [-4.557, -6.171, -3.178], [-3.038, -0.043, -3.178], [-1.519, -6.171, -3.178], [0.0, -0.043, -3.178], [-4.557, -10.242, -2.462], [-3.038, -4.115, -2.462], [-1.519, -10.242, -2.462], [0.0, -4.115, -2.462], [-4.557, -12.133, -1.775], [-3.038, -6.005, -1.775], [-1.519, -12.133, -1.775], [0.0, -6.005, -1.775], [-4.557, -1.787, -1.445], [-3.038, -7.915, -1.445], [-1.519, -1.787, -1.445], [0.0, -7.915, -1.445], [-4.557, -8.908, -1.156], [-3.038, -2.78, -1.156], [-1.519, -8.908, -1.156], [0.0, -2.78, -1.156], [-4.557, -5.652, -0.616], [-3.038, -11.78, -0.616], [-1.519, -5.652, -0.616], [0.0, -11.78, -0.616], [-4.557, -9.376, 0.616], [-3.038, -3.248, 0.616], [-1.519, -9.376, 0.616], [0.0, -3.248, 0.616], [-4.557, -6.119, 1.156], [-3.038, -12.247, 1.156], [-1.519, -6.119, 1.156], [0.0, -12.247, 1.156], [-4.557, -0.985, 1.445], [-3.038, -7.113, 1.445], [-1.519, -0.985, 1.445], [0.0, -7.113, 1.445], [-4.557, -2.894, 1.775], [-3.038, -9.022, 1.775], [-1.519, -2.894, 1.775], [0.0, -9.022, 1.775], [-4.557, -4.785, 2.462], [-3.038, -10.913, 2.462], [-1.519, -4.785, 2.462], [0.0, -10.913, 2.462], [-4.557, -8.857, 3.178], [-3.038, -2.729, 3.178], [-1.519, -8.857, 3.178], [0.0, -2.729, 3.178], [-4.557, -10.747, 3.866], [-3.038, -4.619, 3.866], [-1.519, -10.747, 3.866], [0.0, -4.619, 3.866], [-4.557, -0.401, 4.196], [-3.038, -6.529, 4.196], [-1.519, -0.401, 4.196], [0.0, -6.529, 4.196], [-4.557, -7.522, 4.484], [-3.038, -1.394, 4.484], [-1.519, -7.522, 4.484], [0.0, -1.394, 4.484], [-4.559, -4.265, 5.019], [-3.029, -10.422, 5.037], [-1.521, -4.265, 5.019], [0.01, -10.422, 5.037], [-4.624, -7.996, 6.243], [-2.953, -1.839, 6.26], [-1.586, -7.996, 6.243], [0.085, -1.839, 6.26], [-1.522, -4.765, 6.78], [-4.561, -4.765, 6.78], [-6.028, -10.867, 6.823], [-2.99, -10.867, 6.823], [-6.084, -5.728, 7.097], [-3.046, -5.728, 7.097], [-1.466, -11.833, 7.184], [-4.504, -11.833, 7.184], [-4.428, -1.498, 7.429], [-1.389, -1.498, 7.429], [-3.139, -7.633, 7.414], [-0.101, -7.633, 7.414], [-1.333, -3.453, 8.083], [-4.371, -3.453, 8.083], [-0.141, -9.534, 8.104], [-3.179, -9.534, 8.104], [-4.731, -7.436, 8.771], [-1.693, -7.436, 8.771], [-5.762, -1.388, 8.829], [-2.724, -1.388, 8.829], [-2.703, -3.291, 9.439], [-5.742, -3.291, 9.439], [-4.948, -9.274, 9.524], [-1.91, -9.274, 9.524], [-3.007, -5.104, 10.118], [0.032, -5.104, 10.118], [-4.658, -6.362, 10.371], [-1.62, -6.362, 10.371], [-5.063, -10.908, 10.503], [-2.025, -10.908, 10.503], [-2.299, -0.497, 10.532], [-5.337, -0.497, 10.532], [-0.452, -8.904, 10.684], [-3.49, -8.904, 10.684], [-4.072, -3.003, 10.714], [-1.034, -3.003, 10.714], [-0.572, -10.582, 12.021], [-3.611, -10.582, 12.021], [-0.635, -4.412, 12.126], [-3.673, -4.412, 12.126], [-3.627, -7.69, 12.247], [-0.589, -7.69, 12.247], [-3.764, -1.601, 12.253], [-0.726, -1.601, 12.253], [-5.173, -6.078, 12.923], [-2.135, -6.078, 12.923], [-5.215, 0.017, 12.959], [-2.177, 0.017, 12.959], [-2.102, -9.159, 12.994], [-5.14, -9.159, 12.994], [-5.256, -3.04, 13.035], [-2.218, -3.04, 13.035], [-2.134, -10.699, 13.841], [-5.172, -10.699, 13.841], [-2.166, -4.568, 13.876], [-5.204, -4.568, 13.876], [-5.167, -7.606, 13.892], [-2.128, -7.606, 13.892], [-5.235, -1.491, 13.914], [-2.196, -1.491, 13.914], [-0.625, -6.081, 14.552], [-3.664, -6.081, 14.552], [-0.648, 0.052, 14.556], [-3.687, 0.052, 14.556], [-0.605, -9.168, 14.555], [-3.643, -9.168, 14.555], [-3.714, -3.031, 14.607], [-0.676, -3.031, 14.607], [-2.148, -10.688, 16.216], [-5.187, -10.688, 16.216], [-2.162, -1.489, 16.236], [-5.201, -1.489, 16.236], [-2.157, -4.555, 16.232], [-5.195, -4.555, 16.232], [-2.144, -7.618, 16.224], [-5.182, -7.618, 16.224], [-0.636, 0.041, 16.883], [-3.674, 0.041, 16.883], [-0.639, -3.024, 16.899], [-3.677, -3.024, 16.899], [-0.632, -6.089, 16.88], [-3.67, -6.089, 16.88], [-0.627, -9.153, 16.876], [-3.666, -9.153, 16.876], [-0.631, -10.686, 17.887], [-3.669, -10.686, 17.887], [-0.638, -1.491, 17.901], [-3.677, -1.491, 17.901], [-0.635, -4.558, 17.896], [-3.674, -4.558, 17.896], [-0.628, -7.622, 17.886], [-3.666, -7.622, 17.886], [-5.193, 0.042, 18.552], [-2.154, 0.042, 18.552], [-5.195, -3.025, 18.559], [-2.157, -3.025, 18.559], [-5.19, -6.094, 18.548], [-2.152, -6.094, 18.548], [-5.185, -9.157, 18.543], [-2.147, -9.157, 18.543], [-0.628, -10.689, 20.205], [-3.666, -10.689, 20.205], [-0.635, -1.49, 20.215], [-3.673, -1.49, 20.215], [-0.63, -4.553, 20.21], [-3.669, -4.553, 20.21], [-0.625, -7.622, 20.199], [-3.664, -7.622, 20.199], [-5.19, 0.039, 20.87], [-2.152, 0.039, 20.87], [-5.192, -3.025, 20.872], [-2.154, -3.025, 20.872], [-5.185, -6.089, 20.861], [-2.147, -6.089, 20.861], [-5.182, -9.156, 20.857], [-2.144, -9.156, 20.857], [-5.185, -10.688, 21.874], [-2.146, -10.688, 21.874], [-5.194, -1.494, 21.881], [-2.155, -1.494, 21.881], [-5.189, -4.558, 21.878], [-2.151, -4.558, 21.878], [-5.182, -7.622, 21.859], [-2.144, -7.622, 21.859], [-3.673, 0.041, 22.542], [-0.634, 0.041, 22.542], [-3.677, -3.028, 22.534], [-0.639, -3.028, 22.534], [-3.664, -6.091, 22.526], [-0.626, -6.091, 22.526], [-3.659, -9.157, 22.522], [-0.62, -9.157, 22.522]]}}], "notes_on_the_results": {"notes": ["at electron barriers under 0.31 eV the Fermi level is inside r²SCAN's own conduction band, whose electrons may hold the barrier up", "the search could add or remove atoms at the chemical potentials given, as if from a reservoir, and the interface energy includes what that gained; had the two crystals been their only source, with pure elements left over, the same cells would give 2.53 J/m², or less if those elements reacted in turn", "the valence edge is the highest level on the k-mesh, without spin–orbit coupling, so the gap and the hole barrier may be a little over this method's converged values"]}, "run_times": ["structure search with the learned potential PET-MAD, 8 runs (193 to 288 atoms): 1,204 to 1,882 s each on 16 vCPUs (AMD EPYC, Intel Xeon).", "r²SCAN relaxation, 4 runs (270 to 288 atoms): 577 to 1,051 s each on 16 vCPUs (AMD EPYC, Intel Xeon).", "r²SCAN single point (270 atoms): 837 s on 16 vCPUs (AMD EPYC).", "r²SCAN single point, 3 runs (272 to 288 atoms): 232 to 394 s each on 16 vCPUs (AMD EPYC)."]}